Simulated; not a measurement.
{"material": "Nb in Au at 500 K", "family": "solutes at the grain boundaries of liners, plugs and other chip metals", "design": {"metal": "Au", "solute": "Nb", "kelvin": 500}, "subject": "A solute's segregation to high-angle grain boundaries of a metal", "method": "The DFT code: r²SCAN with PAW at 420 eV and Gaussian smearing of 0.2 eV, extrapolated to none, with spin where the host is Co, and a starting spin on solutes that may keep one. One solute lies in a crystal of 96 to 128 atoms, or at one of three high-angle boundaries in a periodic bicrystal of 80 to 112. The learned potential PET-OMat (or PET-MAD, for Ti, and for O and F in Co, Mo and W) picks up to four sites at each, and DFT relaxes them. The boundaries' widths, the harmonic vibrations and the thermal expansion come from such a potential. White and Coghlan's isotherm combines the sites. Each energy is corrected, from DFT's stress, for the strain that the cell would release if the grain could swell or the boundary widen. The boundary's stiffness is the potential's.", "check_against_measurements": {"summary": "No usable free energy of one solute was found measured in any of these metals, so the checks are on others. On fourteen pairs in Cu, Ni, Al, Pt and Nb, the change between two solutes was 0.28 eV off, against 0.46 for predicting no change, and on ten in Fe it was 0.55 against 0.35, mostly since P and S were 1.1 and 0.7 eV too strong, with nearly every large change in the right direction. The measured values were about 0.6 of ours, so the error grows with the strength. Four pairs in hcp metals were checked, which is too few for a verdict. Ca and Y in Mg (−0.37 and −0.25 eV) were near the −0.32 and −0.27 that we derived from single boundaries' profiles (Mouhib 2024, whose own value from the peak is about −0.16, and Robson 2016). Co and Cr in Zr were too strong by 1.2 and 0.5 eV, against tracer diffusion's −0.07 and 0 (Corvalán Moya 2007), and the cause is unchecked. In an as-grown Ru film, which needn't be at equilibrium, one impurity that segregates in our calculation wasn't enriched at the boundaries (Wang and co-workers). Nothing checks the deepest site or the added volume, and the clean boundaries' energies, which the reports print, failed a check against hot metals, by threefold in W and Mo.", "properties": {"free energy of segregation to the boundaries": {"bar": "unchecked", "least_change_taken_as_resolved": "0.7 eV"}}, "failed": {"a clean boundary's energy": "an error in a change of 0.60 in the logarithm, against a bar of 0.30 and 0.50 for predicting no change"}}, "limits": "Three ordered boundaries stand for a polycrystal's. The sites fill independently, so solutes neither attract nor repel one another, beyond their own images 5 to 10 Å away. Whether the solute would dissolve or precipitate isn't tested. A site is set aside if the boundary rebuilds around it and stays so without the solute. In the small cell one grain can slide about 1 Å towards a solute. Such sites are kept, and their number is rough. A solute with no preference comes out near −0.05 eV, since the sites that are counted can make several monolayers. The boundaries in Ti, hcp Co and Au include twins or other boundaries of low energy, since some that are more general rebuild in the potential. r²SCAN in the DFT code gives hcp Co a fault of −75 mJ/m², against a measured 27 (Korner 1983), and magnetises Pd, which is held nonmagnetic here. The causes are unchecked. A solute with spin starts from one state in each cell, and no lower one is sought. In test cells of non-magnetic metals, of which only Cu's had a grain boundary, other starts lowered none by more than 0.13 eV, except Co in Au (0.7 eV). At the twist boundaries of Ti and hcp Co, the k-mesh lacks some of the cell's symmetry along its long axis, which the DFT code may warn of. The effect wasn't measured.", "values": [{"property": "volume that one dissolved atom adds", "value": 0.65, "unit": "Å³"}, {"property": "free energy of segregation to the boundaries", "value": -0.151, "unit": "eV"}, {"property": "segregation energy at the deepest site that was calculated", "value": -0.208, "unit": "eV"}], "free_energy_of_segregation_eV_by_kelvin": {"400": -0.155, "500": -0.151, "600": -0.152, "700": -0.156, "800": -0.163, "900": -0.172}, "report": "Au is fcc here, with a = 4.124 Å and a bulk modulus of 153 GPa.\nIn the grain, Nb (in place of one Au, 12 neighbours at 2.88 Å and the next at 4.17) changes the volume by +0.65 Å³, or +4% of one Au atom's. The learned potential PET-OMat relaxed that cell, and r²SCAN's forces on it were too small to ask for a further step.\nThe energy to move one Nb from the grain to each site, without vibrations, so that a negative one attracts it. The learned potential PET-OMat picked and first relaxed these sites, and r²SCAN in the DFT code relaxed them further wherever its forces asked for that. A site's number names a place in that clean boundary, and is the same for every solute in this metal. Its count can take in other sites that are nearly alike.\n  Σ9(221) tilt, clean 0.28 J/m² at 0 K:\n    +0.02 eV, counted as 15.7 sites/nm² (in place of one Au, 0.0 Å from site 8, with like sites only 2.91 Å apart, 12 neighbours at 2.85–2.99 Å and the next at 4.05)\n    +0.10 eV, counted as 7.8 sites/nm² (in place of one Au, 0.1 Å from site 4, with like sites only 2.92 Å apart, 11 neighbours at 2.81–2.94 Å and the next at 3.68)\n    +0.12 eV, counted as 7.8 sites/nm² (in place of one Au, 0.1 Å from site 6, with like sites only 2.92 Å apart, 11 neighbours at 2.81–2.89 Å and the next at 4.15)\n  Σ11(113) tilt, clean 0.12 J/m² at 0 K:\n    -0.12 eV, counted as 14.2 sites/nm² (in place of one Au, 0.0 Å from site 2, with like sites only 2.92 Å apart, 12 neighbours at 2.83–2.95 Å and the next at 4.13)\n    -0.05 eV, counted as 7.1 sites/nm² (in place of one Au, 0.0 Å from site 4, with like sites only 2.86 Å apart, 12 neighbours at 2.85–2.93 Å and the next at 4.07)\n    +0.02 eV, counted as 7.1 sites/nm² (in place of one Au, 0.0 Å from site 3, with like sites only 2.92 Å apart, 12 neighbours at 2.88–2.95 Å and the next at 4.15, +0.6 µB)\n  Σ5(100) twist, clean 0.32 J/m² at 0 K:\n    -0.21 eV, counted as 18.8 sites/nm² (in place of one Au, 0.1 Å from site 4, with like sites only 2.85 Å apart, 12 neighbours at 2.83–2.99 Å and the next at 4.11)\n    -0.06 eV, counted as 4.7 sites/nm² (in place of one Au, 0.1 Å from site 5, 12 neighbours at 2.85–2.90 Å and the next at 4.14)\n    +0.06 eV, counted as 18.8 sites/nm² (in place of one Au, 0.0 Å from site 1, with like sites only 2.70 Å apart, 10 neighbours at 2.64–2.92 Å and the next at 3.67)\nTo the three boundaries together, at 500 K and a quarter of a monolayer, the free energy of segregation is -0.15 eV. It would be -0.17 without the vibrations and thermal expansion, which are the learned potential's, on the structures that it relaxed.", "cells": [{"cell": "clean grain", "dft_version": "0.2.0", "k_mesh": [6, 6, 6], "energy_eV": -1421658.4147126144, "stress_GPa": [[-0.0061, 0.0, 0.0], [0.0, -0.0061, 0.0], [0.0, 0.0, -0.0061]], "total_site_moment_bohr_magnetons": 0.0, "start_made_by": "the ideal lattice", "start_angstrom": {"symbols": ["Au", "Au", "Au", "Au", "Au", "Au", "Au", "Au", "Au", "Au", "Au", "Au", "Au", "Au", "Au", "Au", "Au", "Au", "Au", "Au", "Au", "Au", "Au", "Au", "Au", "Au", "Au", "Au", "Au", "Au", "Au", "Au", "Au", "Au", "Au", "Au", "Au", "Au", "Au", "Au", "Au", "Au", "Au", "Au", "Au", "Au", "Au", "Au", "Au", "Au", "Au", "Au", "Au", "Au", "Au", "Au", "Au", "Au", "Au", "Au", "Au", "Au", "Au", "Au", "Au", "Au", "Au", "Au", "Au", "Au", "Au", "Au", "Au", "Au", "Au", "Au", "Au", "Au", "Au", "Au", "Au", "Au", "Au", "Au", "Au", "Au", "Au", "Au", "Au", "Au", "Au", "Au", "Au", "Au", "Au", "Au", "Au", "Au", "Au", "Au", "Au", "Au", "Au", "Au", "Au", "Au", "Au", "Au"], "cell": [[12.3729, 0.0, 0.0], [0.0, 12.3729, 0.0], [0.0, 0.0, 12.3729]], "positions": [[0.0, 0.0, 0.0], [0.0, 2.06215, 2.06215], [2.06215, 0.0, 2.06215], [2.06215, 2.06215, 0.0], [0.0, 0.0, 4.1243], [0.0, 2.06215, 6.18645], [2.06215, 0.0, 6.18645], [2.06215, 2.06215, 4.1243], [0.0, 0.0, 8.2486], [0.0, 2.06215, 10.31075], [2.06215, 0.0, 10.31075], [2.06215, 2.06215, 8.2486], [0.0, 4.1243, 0.0], [0.0, 6.18645, 2.06215], [2.06215, 4.1243, 2.06215], [2.06215, 6.18645, 0.0], [0.0, 4.1243, 4.1243], [0.0, 6.18645, 6.18645], [2.06215, 4.1243, 6.18645], [2.06215, 6.18645, 4.1243], [0.0, 4.1243, 8.2486], [0.0, 6.18645, 10.31075], [2.06215, 4.1243, 10.31075], [2.06215, 6.18645, 8.2486], [0.0, 8.2486, 0.0], [0.0, 10.31075, 2.06215], [2.06215, 8.2486, 2.06215], [2.06215, 10.31075, 0.0], [0.0, 8.2486, 4.1243], [0.0, 10.31075, 6.18645], [2.06215, 8.2486, 6.18645], [2.06215, 10.31075, 4.1243], [0.0, 8.2486, 8.2486], [0.0, 10.31075, 10.31075], [2.06215, 8.2486, 10.31075], [2.06215, 10.31075, 8.2486], [4.1243, 0.0, 0.0], [4.1243, 2.06215, 2.06215], [6.18645, 0.0, 2.06215], [6.18645, 2.06215, 0.0], [4.1243, 0.0, 4.1243], [4.1243, 2.06215, 6.18645], [6.18645, 0.0, 6.18645], [6.18645, 2.06215, 4.1243], [4.1243, 0.0, 8.2486], [4.1243, 2.06215, 10.31075], [6.18645, 0.0, 10.31075], [6.18645, 2.06215, 8.2486], [4.1243, 4.1243, 0.0], [4.1243, 6.18645, 2.06215], [6.18645, 4.1243, 2.06215], [6.18645, 6.18645, 0.0], [4.1243, 4.1243, 4.1243], [4.1243, 6.18645, 6.18645], [6.18645, 4.1243, 6.18645], [6.18645, 6.18645, 4.1243], [4.1243, 4.1243, 8.2486], [4.1243, 6.18645, 10.31075], [6.18645, 4.1243, 10.31075], [6.18645, 6.18645, 8.2486], [4.1243, 8.2486, 0.0], [4.1243, 10.31075, 2.06215], [6.18645, 8.2486, 2.06215], [6.18645, 10.31075, 0.0], [4.1243, 8.2486, 4.1243], [4.1243, 10.31075, 6.18645], [6.18645, 8.2486, 6.18645], [6.18645, 10.31075, 4.1243], [4.1243, 8.2486, 8.2486], [4.1243, 10.31075, 10.31075], [6.18645, 8.2486, 10.31075], [6.18645, 10.31075, 8.2486], [8.2486, 0.0, 0.0], [8.2486, 2.06215, 2.06215], [10.31075, 0.0, 2.06215], [10.31075, 2.06215, 0.0], [8.2486, 0.0, 4.1243], [8.2486, 2.06215, 6.18645], [10.31075, 0.0, 6.18645], [10.31075, 2.06215, 4.1243], [8.2486, 0.0, 8.2486], [8.2486, 2.06215, 10.31075], [10.31075, 0.0, 10.31075], [10.31075, 2.06215, 8.2486], [8.2486, 4.1243, 0.0], [8.2486, 6.18645, 2.06215], [10.31075, 4.1243, 2.06215], [10.31075, 6.18645, 0.0], [8.2486, 4.1243, 4.1243], [8.2486, 6.18645, 6.18645], [10.31075, 4.1243, 6.18645], [10.31075, 6.18645, 4.1243], [8.2486, 4.1243, 8.2486], [8.2486, 6.18645, 10.31075], [10.31075, 4.1243, 10.31075], [10.31075, 6.18645, 8.2486], [8.2486, 8.2486, 0.0], [8.2486, 10.31075, 2.06215], [10.31075, 8.2486, 2.06215], [10.31075, 10.31075, 0.0], [8.2486, 8.2486, 4.1243], [8.2486, 10.31075, 6.18645], [10.31075, 8.2486, 6.18645], [10.31075, 10.31075, 4.1243], [8.2486, 8.2486, 8.2486], [8.2486, 10.31075, 10.31075], [10.31075, 8.2486, 10.31075], [10.31075, 10.31075, 8.2486]]}, "relaxed_by_dft_angstrom": {"symbols": ["Au", "Au", "Au", "Au", "Au", "Au", "Au", "Au", "Au", "Au", "Au", "Au", "Au", "Au", "Au", "Au", "Au", "Au", "Au", "Au", "Au", "Au", "Au", "Au", "Au", "Au", "Au", "Au", "Au", "Au", "Au", "Au", "Au", "Au", "Au", "Au", "Au", "Au", "Au", "Au", "Au", "Au", "Au", "Au", "Au", "Au", "Au", "Au", "Au", "Au", "Au", "Au", "Au", "Au", "Au", "Au", "Au", "Au", "Au", "Au", "Au", "Au", "Au", "Au", "Au", "Au", "Au", "Au", "Au", "Au", "Au", "Au", "Au", "Au", "Au", "Au", "Au", "Au", "Au", "Au", "Au", "Au", "Au", "Au", "Au", "Au", "Au", "Au", "Au", "Au", "Au", "Au", "Au", "Au", "Au", "Au", "Au", "Au", "Au", "Au", "Au", "Au", "Au", "Au", "Au", "Au", "Au", "Au"], "cell": [[12.3729, 0.0, 0.0], [0.0, 12.3729, 0.0], [0.0, 0.0, 12.3729]], "positions": [[0.0, 0.0, 0.0], [0.0, 2.06215, 2.06215], [2.06215, 0.0, 2.06215], [2.06215, 2.06215, 0.0], [0.0, 0.0, 4.1243], [0.0, 2.06215, 6.18645], [2.06215, 0.0, 6.18645], [2.06215, 2.06215, 4.1243], [0.0, 0.0, 8.2486], [0.0, 2.06215, 10.31075], [2.06215, 0.0, 10.31075], [2.06215, 2.06215, 8.2486], [0.0, 4.1243, 0.0], [0.0, 6.18645, 2.06215], [2.06215, 4.1243, 2.06215], [2.06215, 6.18645, 0.0], [0.0, 4.1243, 4.1243], [0.0, 6.18645, 6.18645], [2.06215, 4.1243, 6.18645], [2.06215, 6.18645, 4.1243], [0.0, 4.1243, 8.2486], [0.0, 6.18645, 10.31075], [2.06215, 4.1243, 10.31075], [2.06215, 6.18645, 8.2486], [0.0, 8.2486, 0.0], [0.0, 10.31075, 2.06215], [2.06215, 8.2486, 2.06215], [2.06215, 10.31075, 0.0], [0.0, 8.2486, 4.1243], [0.0, 10.31075, 6.18645], [2.06215, 8.2486, 6.18645], [2.06215, 10.31075, 4.1243], [0.0, 8.2486, 8.2486], [0.0, 10.31075, 10.31075], [2.06215, 8.2486, 10.31075], [2.06215, 10.31075, 8.2486], [4.1243, 0.0, 0.0], [4.1243, 2.06215, 2.06215], [6.18645, 0.0, 2.06215], [6.18645, 2.06215, 0.0], [4.1243, 0.0, 4.1243], [4.1243, 2.06215, 6.18645], [6.18645, 0.0, 6.18645], [6.18645, 2.06215, 4.1243], [4.1243, 0.0, 8.2486], [4.1243, 2.06215, 10.31075], [6.18645, 0.0, 10.31075], [6.18645, 2.06215, 8.2486], [4.1243, 4.1243, 0.0], [4.1243, 6.18645, 2.06215], [6.18645, 4.1243, 2.06215], [6.18645, 6.18645, 0.0], [4.1243, 4.1243, 4.1243], [4.1243, 6.18645, 6.18645], [6.18645, 4.1243, 6.18645], [6.18645, 6.18645, 4.1243], [4.1243, 4.1243, 8.2486], [4.1243, 6.18645, 10.31075], [6.18645, 4.1243, 10.31075], [6.18645, 6.18645, 8.2486], [4.1243, 8.2486, 0.0], [4.1243, 10.31075, 2.06215], [6.18645, 8.2486, 2.06215], [6.18645, 10.31075, 0.0], [4.1243, 8.2486, 4.1243], [4.1243, 10.31075, 6.18645], [6.18645, 8.2486, 6.18645], [6.18645, 10.31075, 4.1243], [4.1243, 8.2486, 8.2486], [4.1243, 10.31075, 10.31075], [6.18645, 8.2486, 10.31075], [6.18645, 10.31075, 8.2486], [8.2486, 0.0, 0.0], [8.2486, 2.06215, 2.06215], [10.31075, 0.0, 2.06215], [10.31075, 2.06215, 0.0], [8.2486, 0.0, 4.1243], [8.2486, 2.06215, 6.18645], [10.31075, 0.0, 6.18645], [10.31075, 2.06215, 4.1243], [8.2486, 0.0, 8.2486], [8.2486, 2.06215, 10.31075], [10.31075, 0.0, 10.31075], [10.31075, 2.06215, 8.2486], [8.2486, 4.1243, 0.0], [8.2486, 6.18645, 2.06215], [10.31075, 4.1243, 2.06215], [10.31075, 6.18645, 0.0], [8.2486, 4.1243, 4.1243], [8.2486, 6.18645, 6.18645], [10.31075, 4.1243, 6.18645], [10.31075, 6.18645, 4.1243], [8.2486, 4.1243, 8.2486], [8.2486, 6.18645, 10.31075], [10.31075, 4.1243, 10.31075], [10.31075, 6.18645, 8.2486], [8.2486, 8.2486, 0.0], [8.2486, 10.31075, 2.06215], [10.31075, 8.2486, 2.06215], [10.31075, 10.31075, 0.0], [8.2486, 8.2486, 4.1243], [8.2486, 10.31075, 6.18645], [10.31075, 8.2486, 6.18645], [10.31075, 10.31075, 4.1243], [8.2486, 8.2486, 8.2486], [8.2486, 10.31075, 10.31075], [10.31075, 8.2486, 10.31075], [10.31075, 10.31075, 8.2486]]}}, {"cell": "grain with one Nb", "site": "in place of one Au, 12 neighbours at 2.88 Å and the next at 4.17", "energy_from_the_grain_eV": 0.0, "dft_version": "0.2.0", "k_mesh": [6, 6, 6], "energy_eV": -1413058.3522050045, "stress_GPa": [[-0.0585, -0.0, -0.0], [-0.0, -0.0585, -0.0], [-0.0, -0.0, -0.0585]], "total_site_moment_bohr_magnetons": 0.0, "start_made_by": "relaxation in the learned potential PET-OMat", "start_angstrom": {"symbols": ["Nb", "Au", "Au", "Au", "Au", "Au", "Au", "Au", "Au", "Au", "Au", "Au", "Au", "Au", "Au", "Au", "Au", "Au", "Au", "Au", "Au", "Au", "Au", "Au", "Au", "Au", "Au", "Au", "Au", "Au", "Au", "Au", "Au", "Au", "Au", "Au", "Au", "Au", "Au", "Au", "Au", "Au", "Au", "Au", "Au", "Au", "Au", "Au", "Au", "Au", "Au", "Au", "Au", "Au", "Au", "Au", "Au", "Au", "Au", "Au", "Au", "Au", "Au", "Au", "Au", "Au", "Au", "Au", "Au", "Au", "Au", "Au", "Au", "Au", "Au", "Au", "Au", "Au", "Au", "Au", "Au", "Au", "Au", "Au", "Au", "Au", "Au", "Au", "Au", "Au", "Au", "Au", "Au", "Au", "Au", "Au", "Au", "Au", "Au", "Au", "Au", "Au", "Au", "Au", "Au", "Au", "Au", "Au"], "cell": [[12.3729, 0.0, 0.0], [0.0, 12.3729, 0.0], [0.0, 0.0, 12.3729]], "positions": [[0.001142, 0.002503, 0.005775], [0.001142, 2.036448, 2.03972], [2.035086, 0.002503, 2.03972], [2.035086, 2.036448, 0.005775], [0.001142, 0.002503, 4.177951], [0.001142, 2.081724, 6.192225], [2.080363, 0.002503, 6.192225], [2.06025, 2.061611, 4.125389], [0.001142, 0.002503, 8.206499], [0.001142, 2.036448, 10.344731], [2.035086, 0.002503, 10.344731], [2.06025, 2.061611, 8.259061], [0.001142, 4.174679, 0.005775], [0.001142, 6.188953, 2.084996], [2.06025, 4.122117, 2.064883], [2.080363, 6.188953, 0.005775], [0.001142, 4.123288, 4.12656], [0.001142, 6.188953, 6.192225], [2.066146, 4.128591, 6.192225], [2.066146, 6.188953, 4.131863], [0.001142, 4.123288, 8.257891], [0.001142, 6.188953, 10.299454], [2.06025, 4.122117, 10.319567], [2.066146, 6.188953, 8.252588], [0.001142, 8.203227, 0.005775], [0.001142, 10.341459, 2.03972], [2.06025, 8.255789, 2.064883], [2.035086, 10.341459, 0.005775], [0.001142, 8.254619, 4.12656], [0.001142, 10.296182, 6.192225], [2.066146, 8.249316, 6.192225], [2.06025, 10.316295, 4.125389], [0.001142, 8.254619, 8.257891], [0.001142, 10.341459, 10.344731], [2.06025, 8.255789, 10.319567], [2.06025, 10.316295, 8.259061], [4.173317, 0.002503, 0.005775], [4.120756, 2.061611, 2.064883], [6.187592, 0.002503, 2.084996], [6.187592, 2.081724, 0.005775], [4.121926, 0.002503, 4.12656], [4.127229, 2.067507, 6.192225], [6.187592, 0.002503, 6.192225], [6.187592, 2.067507, 4.131863], [4.121926, 0.002503, 8.257891], [4.120756, 2.061611, 10.319567], [6.187592, 0.002503, 10.299454], [6.187592, 2.067507, 8.252588], [4.121926, 4.123288, 0.005775], [4.127229, 6.188953, 2.070779], [6.187592, 4.128591, 2.070779], [6.187592, 6.188953, 0.005775], [4.122924, 4.124286, 4.127558], [4.127001, 6.188953, 6.192225], [6.187592, 4.128362, 6.192225], [6.187592, 6.188953, 4.131634], [4.122924, 4.124286, 8.256892], [4.127229, 6.188953, 10.313671], [6.187592, 4.128591, 10.313671], [6.187592, 6.188953, 8.252816], [4.121926, 8.254619, 0.005775], [4.120756, 10.316295, 2.064883], [6.187592, 8.249316, 2.070779], [6.187592, 10.296182, 0.005775], [4.122924, 8.25362, 4.127558], [4.127229, 10.310399, 6.192225], [6.187592, 8.249544, 6.192225], [6.187592, 10.310399, 4.131863], [4.122924, 8.25362, 8.256892], [4.120756, 10.316295, 10.319567], [6.187592, 8.249316, 10.313671], [6.187592, 10.310399, 8.252588], [8.201866, 0.002503, 0.005775], [8.254427, 2.061611, 2.064883], [10.340097, 0.002503, 2.03972], [10.340097, 2.036448, 0.005775], [8.253257, 0.002503, 4.12656], [8.247954, 2.067507, 6.192225], [10.29482, 0.002503, 6.192225], [10.314933, 2.061611, 4.125389], [8.253257, 0.002503, 8.257891], [8.254427, 2.061611, 10.319567], [10.340097, 0.002503, 10.344731], [10.314933, 2.061611, 8.259061], [8.253257, 4.123288, 0.005775], [8.247954, 6.188953, 2.070779], [10.314933, 4.122117, 2.064883], [10.29482, 6.188953, 0.005775], [8.252259, 4.124286, 4.127558], [8.248182, 6.188953, 6.192225], [10.309037, 4.128591, 6.192225], [10.309037, 6.188953, 4.131863], [8.252259, 4.124286, 8.256892], [8.247954, 6.188953, 10.313671], [10.314933, 4.122117, 10.319567], [10.309037, 6.188953, 8.252588], [8.253257, 8.254619, 0.005775], [8.254427, 10.316295, 2.064883], [10.314933, 8.255789, 2.064883], [10.340097, 10.341459, 0.005775], [8.252259, 8.25362, 4.127558], [8.247954, 10.310399, 6.192225], [10.309037, 8.249316, 6.192225], [10.314933, 10.316295, 4.125389], [8.252259, 8.25362, 8.256892], [8.254427, 10.316295, 10.319567], [10.314933, 8.255789, 10.319567], [10.314933, 10.316295, 8.259061]]}, "relaxed_by_dft_angstrom": {"symbols": ["Nb", "Au", "Au", "Au", "Au", "Au", "Au", "Au", "Au", "Au", "Au", "Au", "Au", "Au", "Au", "Au", "Au", "Au", "Au", "Au", "Au", "Au", "Au", "Au", "Au", "Au", "Au", "Au", "Au", "Au", "Au", "Au", "Au", "Au", "Au", "Au", "Au", "Au", "Au", "Au", "Au", "Au", "Au", "Au", "Au", "Au", "Au", "Au", "Au", "Au", "Au", "Au", "Au", "Au", "Au", "Au", "Au", "Au", "Au", "Au", "Au", "Au", "Au", "Au", "Au", "Au", "Au", "Au", "Au", "Au", "Au", "Au", "Au", "Au", "Au", "Au", "Au", "Au", "Au", "Au", "Au", "Au", "Au", "Au", "Au", "Au", "Au", "Au", "Au", "Au", "Au", "Au", "Au", "Au", "Au", "Au", "Au", "Au", "Au", "Au", "Au", "Au", "Au", "Au", "Au", "Au", "Au", "Au"], "cell": [[12.3729, 0.0, 0.0], [0.0, 12.3729, 0.0], [0.0, 0.0, 12.3729]], "positions": [[0.001142, 0.002503, 0.005775], [0.001142, 2.036448, 2.03972], [2.035086, 0.002503, 2.03972], [2.035086, 2.036448, 0.005775], [0.001142, 0.002503, 4.177951], [0.001142, 2.081724, 6.192225], [2.080363, 0.002503, 6.192225], [2.06025, 2.061611, 4.125389], [0.001142, 0.002503, 8.206499], [0.001142, 2.036448, 10.344731], [2.035086, 0.002503, 10.344731], [2.06025, 2.061611, 8.259061], [0.001142, 4.174679, 0.005775], [0.001142, 6.188953, 2.084996], [2.06025, 4.122117, 2.064883], [2.080363, 6.188953, 0.005775], [0.001142, 4.123288, 4.12656], [0.001142, 6.188953, 6.192225], [2.066146, 4.128591, 6.192225], [2.066146, 6.188953, 4.131863], [0.001142, 4.123288, 8.257891], [0.001142, 6.188953, 10.299454], [2.06025, 4.122117, 10.319567], [2.066146, 6.188953, 8.252588], [0.001142, 8.203227, 0.005775], [0.001142, 10.341459, 2.03972], [2.06025, 8.255789, 2.064883], [2.035086, 10.341459, 0.005775], [0.001142, 8.254619, 4.12656], [0.001142, 10.296182, 6.192225], [2.066146, 8.249316, 6.192225], [2.06025, 10.316295, 4.125389], [0.001142, 8.254619, 8.257891], [0.001142, 10.341459, 10.344731], [2.06025, 8.255789, 10.319567], [2.06025, 10.316295, 8.259061], [4.173318, 0.002503, 0.005775], [4.120756, 2.061611, 2.064883], [6.187592, 0.002503, 2.084996], [6.187592, 2.081724, 0.005775], [4.121926, 0.002503, 4.12656], [4.127229, 2.067507, 6.192225], [6.187592, 0.002503, 6.192225], [6.187592, 2.067507, 4.131863], [4.121926, 0.002503, 8.257891], [4.120756, 2.061611, 10.319567], [6.187592, 0.002503, 10.299454], [6.187592, 2.067507, 8.252588], [4.121926, 4.123288, 0.005775], [4.127229, 6.188953, 2.070779], [6.187592, 4.128591, 2.070779], [6.187592, 6.188953, 0.005775], [4.122925, 4.124286, 4.127558], [4.127001, 6.188953, 6.192225], [6.187592, 4.128362, 6.192225], [6.187592, 6.188953, 4.131634], [4.122925, 4.124286, 8.256892], [4.127229, 6.188953, 10.313671], [6.187592, 4.128591, 10.313671], [6.187592, 6.188953, 8.252816], [4.121926, 8.254619, 0.005775], [4.120756, 10.316295, 2.064883], [6.187592, 8.249316, 2.070779], [6.187592, 10.296182, 0.005775], [4.122925, 8.25362, 4.127558], [4.127229, 10.310399, 6.192225], [6.187592, 8.249544, 6.192225], [6.187592, 10.310399, 4.131863], [4.122925, 8.25362, 8.256892], [4.120756, 10.316295, 10.319567], [6.187592, 8.249316, 10.313671], [6.187592, 10.310399, 8.252588], [8.201866, 0.002503, 0.005775], [8.254428, 2.061611, 2.064883], [10.340097, 0.002503, 2.03972], [10.340097, 2.036448, 0.005775], [8.253257, 0.002503, 4.12656], [8.247954, 2.067507, 6.192225], [10.29482, 0.002503, 6.192225], [10.314934, 2.061611, 4.125389], [8.253257, 0.002503, 8.257891], [8.254428, 2.061611, 10.319567], [10.340097, 0.002503, 10.344731], [10.314934, 2.061611, 8.259061], [8.253257, 4.123288, 0.005775], [8.247954, 6.188953, 2.070779], [10.314934, 4.122117, 2.064883], [10.29482, 6.188953, 0.005775], [8.252259, 4.124286, 4.127558], [8.248182, 6.188953, 6.192225], [10.309037, 4.128591, 6.192225], [10.309037, 6.188953, 4.131863], [8.252259, 4.124286, 8.256892], [8.247954, 6.188953, 10.313671], [10.314934, 4.122117, 10.319567], [10.309037, 6.188953, 8.252588], [8.253257, 8.254619, 0.005775], [8.254428, 10.316295, 2.064883], [10.314934, 8.255789, 2.064883], [10.340097, 10.341459, 0.005775], [8.252259, 8.25362, 4.127558], [8.247954, 10.310399, 6.192225], [10.309037, 8.249316, 6.192225], [10.314934, 10.316295, 4.125389], [8.252259, 8.25362, 8.256892], [8.254428, 10.316295, 10.319567], [10.314934, 8.255789, 10.319567], [10.314934, 10.316295, 8.259061]]}}, {"cell": "clean Σ9(221) tilt boundary", "k_mesh": [4, 4, 2], "energy_eV": -1263693.6479817806, "stress_GPa": [[1.8215, -0.0, -0.0], [-0.0, 0.8446, -0.0224], [-0.0, -0.0224, 0.1522]], "total_site_moment_bohr_magnetons": 0.0, "start_made_by": "relaxation in the learned potential PET-OMat", "start_angstrom": {"symbols": ["Au", "Au", "Au", "Au", "Au", "Au", "Au", "Au", "Au", "Au", "Au", "Au", "Au", "Au", "Au", "Au", "Au", "Au", "Au", "Au", "Au", "Au", "Au", "Au", "Au", "Au", "Au", "Au", "Au", "Au", "Au", "Au", "Au", "Au", "Au", "Au", "Au", "Au", "Au", "Au", "Au", "Au", "Au", "Au", "Au", "Au", "Au", "Au", "Au", "Au", "Au", "Au", "Au", "Au", "Au", "Au", "Au", "Au", "Au", "Au", "Au", "Au", "Au", "Au", "Au", "Au", "Au", "Au", "Au", "Au", "Au", "Au", "Au", "Au", "Au", "Au", "Au", "Au", "Au", "Au", "Au", "Au", "Au", "Au", "Au", "Au", "Au", "Au", "Au", "Au", "Au", "Au", "Au", "Au", "Au", "Au"], "cell": [[8.748961, -0.0, -0.0], [-0.0, 8.748961, -0.0], [-0.0, 0.874896, 22.723757]], "positions": [[0.733412, 8.960013, 17.651786], [2.191572, 2.654693, 18.190773], [0.733412, 5.008933, 18.8799], [2.191572, 7.443583, 19.701152], [0.733412, 1.157521, 20.371398], [2.191572, 3.588873, 20.951993], [0.733412, 5.997183, 21.730097], [2.191572, 8.419217, 22.417087], [0.733412, 1.274692, 0.333305], [2.191572, 3.696726, 1.020296], [0.733412, 6.105035, 1.798399], [2.191572, 8.536388, 2.378995], [0.733412, 2.250326, 3.049241], [2.191572, 4.684976, 3.870492], [0.733412, 7.039216, 4.559619], [2.191572, 0.733896, 5.098607], [2.191572, 6.579051, 16.989356], [0.733412, 2.227644, 15.759791], [2.191572, 4.598527, 15.063931], [0.733412, 7.06246, 14.569688], [2.191572, 0.665099, 13.858661], [0.733412, 3.07793, 13.030464], [2.191572, 5.591557, 12.386317], [0.733412, 8.031318, 11.790418], [2.191572, 1.662591, 10.959975], [0.733412, 4.102352, 10.364076], [2.191572, 6.615979, 9.719929], [0.733412, 9.02881, 8.891731], [2.191572, 2.631449, 8.180705], [0.733412, 5.095382, 7.686462], [2.191572, 7.466265, 6.990602], [0.733412, 3.114858, 5.761037], [3.649732, 8.960013, 17.651786], [5.107893, 2.654693, 18.190773], [3.649732, 5.008933, 18.8799], [5.107893, 7.443583, 19.701152], [3.649732, 1.157521, 20.371398], [5.107893, 3.588873, 20.951993], [3.649732, 5.997183, 21.730097], [5.107893, 8.419217, 22.417087], [3.649732, 1.274692, 0.333305], [5.107893, 3.696726, 1.020296], [3.649732, 6.105035, 1.798399], [5.107893, 8.536388, 2.378995], [3.649732, 2.250326, 3.049241], [5.107893, 4.684976, 3.870492], [3.649732, 7.039216, 4.559619], [5.107893, 0.733896, 5.098607], [5.107893, 6.579051, 16.989356], [3.649732, 2.227644, 15.759791], [5.107893, 4.598527, 15.063931], [3.649732, 7.06246, 14.569688], [5.107893, 0.665099, 13.858661], [3.649732, 3.07793, 13.030464], [5.107893, 5.591557, 12.386317], [3.649732, 8.031318, 11.790418], [5.107893, 1.662591, 10.959975], [3.649732, 4.102352, 10.364076], [5.107893, 6.615979, 9.719929], [3.649732, 9.02881, 8.891731], [5.107893, 2.631449, 8.180705], [3.649732, 5.095382, 7.686462], [5.107893, 7.466265, 6.990602], [3.649732, 3.114858, 5.761037], [6.566053, 8.960013, 17.651786], [8.024213, 2.654693, 18.190773], [6.566053, 5.008933, 18.8799], [8.024213, 7.443583, 19.701152], [6.566053, 1.157521, 20.371398], [8.024213, 3.588873, 20.951993], [6.566053, 5.997183, 21.730097], [8.024213, 8.419217, 22.417087], [6.566053, 1.274692, 0.333305], [8.024213, 3.696726, 1.020296], [6.566053, 6.105035, 1.798399], [8.024213, 8.536388, 2.378995], [6.566053, 2.250326, 3.049241], [8.024213, 4.684976, 3.870492], [6.566053, 7.039216, 4.559619], [8.024213, 0.733896, 5.098607], [8.024213, 6.579051, 16.989356], [6.566053, 2.227644, 15.759791], [8.024213, 4.598527, 15.063931], [6.566053, 7.06246, 14.569688], [8.024213, 0.665099, 13.858661], [6.566053, 3.07793, 13.030464], [8.024213, 5.591557, 12.386317], [6.566053, 8.031318, 11.790418], [8.024213, 1.662591, 10.959975], [6.566053, 4.102352, 10.364076], [8.024213, 6.615979, 9.719929], [6.566053, 9.02881, 8.891731], [8.024213, 2.631449, 8.180705], [6.566053, 5.095382, 7.686462], [8.024213, 7.466265, 6.990602], [6.566053, 3.114858, 5.761037]]}, "relaxed_by_dft_angstrom": {"symbols": ["Au", "Au", "Au", "Au", "Au", "Au", "Au", "Au", "Au", "Au", "Au", "Au", "Au", "Au", "Au", "Au", "Au", "Au", "Au", "Au", "Au", "Au", "Au", "Au", "Au", "Au", "Au", "Au", "Au", "Au", "Au", "Au", "Au", "Au", "Au", "Au", "Au", "Au", "Au", "Au", "Au", "Au", "Au", "Au", "Au", "Au", "Au", "Au", "Au", "Au", "Au", "Au", "Au", "Au", "Au", "Au", "Au", "Au", "Au", "Au", "Au", "Au", "Au", "Au", "Au", "Au", "Au", "Au", "Au", "Au", "Au", "Au", "Au", "Au", "Au", "Au", "Au", "Au", "Au", "Au", "Au", "Au", "Au", "Au", "Au", "Au", "Au", "Au", "Au", "Au", "Au", "Au", "Au", "Au", "Au", "Au"], "cell": [[8.748961, 0.0, 0.0], [0.0, 8.748961, 0.0], [0.0, 0.874896, 22.723757]], "positions": [[0.733412, 8.955521, 17.629233], [2.191572, 2.656861, 18.177018], [0.733412, 5.007063, 18.882518], [2.191572, 7.455437, 19.694462], [0.733412, 1.166417, 20.348328], [2.191572, 3.591299, 20.96301], [0.733412, 6.002419, 21.722182], [2.191572, 8.431066, 22.413244], [0.733412, 1.262843, 0.337149], [2.191572, 3.69149, 1.02821], [0.733412, 6.10261, 1.787383], [2.191572, 8.527492, 2.402065], [0.733412, 2.238472, 3.055931], [2.191572, 4.686846, 3.867875], [0.733412, 7.037048, 4.573375], [2.191572, 0.738388, 5.12116], [2.191572, 6.568374, 16.993431], [0.733412, 2.22723, 15.748321], [2.191572, 4.59751, 15.075037], [0.733412, 7.068918, 14.577137], [2.191572, 0.666951, 13.856788], [0.733412, 3.088457, 13.025806], [2.191572, 5.590352, 12.39871], [0.733412, 8.030089, 11.785881], [2.191572, 1.66382, 10.964511], [0.733412, 4.103557, 10.351683], [2.191572, 6.605452, 9.724587], [0.733412, 9.026958, 8.893605], [2.191572, 2.624991, 8.173255], [0.733412, 5.096399, 7.675355], [2.191572, 7.466679, 7.002071], [0.733412, 3.125535, 5.756962], [3.649732, 8.955521, 17.629233], [5.107893, 2.656861, 18.177018], [3.649732, 5.007063, 18.882518], [5.107893, 7.455437, 19.694462], [3.649732, 1.166417, 20.348328], [5.107893, 3.591299, 20.96301], [3.649732, 6.002419, 21.722182], [5.107893, 8.431066, 22.413244], [3.649732, 1.262843, 0.337149], [5.107893, 3.69149, 1.02821], [3.649732, 6.10261, 1.787383], [5.107893, 8.527492, 2.402065], [3.649732, 2.238472, 3.055931], [5.107893, 4.686846, 3.867875], [3.649732, 7.037048, 4.573375], [5.107893, 0.738388, 5.12116], [5.107893, 6.568374, 16.993431], [3.649732, 2.22723, 15.748321], [5.107893, 4.59751, 15.075037], [3.649732, 7.068918, 14.577137], [5.107893, 0.666951, 13.856788], [3.649732, 3.088457, 13.025806], [5.107893, 5.590352, 12.39871], [3.649732, 8.030089, 11.785881], [5.107893, 1.66382, 10.964511], [3.649732, 4.103557, 10.351683], [5.107893, 6.605452, 9.724587], [3.649732, 9.026958, 8.893605], [5.107893, 2.624991, 8.173255], [3.649732, 5.096399, 7.675355], [5.107893, 7.466679, 7.002071], [3.649732, 3.125535, 5.756962], [6.566053, 8.955521, 17.629233], [8.024213, 2.656861, 18.177018], [6.566053, 5.007063, 18.882518], [8.024213, 7.455437, 19.694462], [6.566053, 1.166417, 20.348328], [8.024213, 3.591299, 20.96301], [6.566053, 6.002419, 21.722182], [8.024213, 8.431066, 22.413244], [6.566053, 1.262843, 0.337149], [8.024213, 3.69149, 1.02821], [6.566053, 6.10261, 1.787383], [8.024213, 8.527492, 2.402065], [6.566053, 2.238472, 3.055931], [8.024213, 4.686846, 3.867875], [6.566053, 7.037048, 4.573375], [8.024213, 0.738388, 5.12116], [8.024213, 6.568374, 16.993431], [6.566053, 2.22723, 15.748321], [8.024213, 4.59751, 15.075037], [6.566053, 7.068918, 14.577137], [8.024213, 0.666951, 13.856788], [6.566053, 3.088457, 13.025806], [8.024213, 5.590352, 12.39871], [6.566053, 8.030089, 11.785881], [8.024213, 1.66382, 10.964511], [6.566053, 4.103557, 10.351683], [8.024213, 6.605452, 9.724587], [6.566053, 9.026958, 8.893605], [8.024213, 2.624991, 8.173255], [6.566053, 5.096399, 7.675355], [8.024213, 7.466679, 7.002071], [6.566053, 3.125535, 5.756962]]}}, {"cell": "Σ9(221) tilt boundary with one Nb", "site": "in place of one Au, 0.0 Å from site 8, with like sites only 2.91 Å apart, 12 neighbours at 2.85–2.99 Å and the next at 4.05", "energy_from_the_grain_eV": 0.023, "dft_version": "0.2.0", "k_mesh": [4, 4, 2], "energy_eV": -1255093.562514653, "stress_GPa": [[1.6946, -0.0, -0.0], [-0.0, 0.7704, -0.002], [-0.0, -0.002, 0.1352]], "total_site_moment_bohr_magnetons": 0.0, "start_made_by": "relaxation in the learned potential PET-OMat", "start_angstrom": {"symbols": ["Au", "Au", "Au", "Au", "Au", "Au", "Au", "Au", "Au", "Au", "Au", "Au", "Au", "Au", "Au", "Au", "Au", "Au", "Au", "Au", "Au", "Au", "Au", "Au", "Au", "Au", "Au", "Au", "Au", "Au", "Au", "Au", "Au", "Au", "Au", "Au", "Au", "Au", "Au", "Au", "Au", "Au", "Au", "Au", "Au", "Au", "Au", "Au", "Au", "Au", "Au", "Au", "Au", "Au", "Au", "Au", "Au", "Au", "Au", "Au", "Au", "Au", "Au", "Au", "Au", "Au", "Au", "Au", "Au", "Au", "Au", "Au", "Au", "Au", "Au", "Au", "Au", "Au", "Au", "Au", "Au", "Au", "Au", "Au", "Au", "Au", "Au", "Nb", "Au", "Au", "Au", "Au", "Au", "Au", "Au", "Au"], "cell": [[8.748961, 0.0, 0.0], [0.0, 8.748961, 0.0], [0.0, 0.874896, 22.723757]], "positions": [[0.736063, 8.969561, 17.628959], [2.192516, 2.665781, 18.199669], [0.734074, 5.015634, 18.889642], [2.192516, 7.461318, 19.699399], [0.733389, 1.166606, 20.35486], [2.192516, 3.591446, 20.981468], [0.73448, 6.001898, 21.729536], [2.192516, 8.426742, 22.420911], [0.731865, 1.255013, 0.343583], [2.192516, 3.684049, 1.037879], [0.733869, 6.091042, 1.795307], [2.192516, 8.518961, 2.407076], [0.733, 2.228369, 3.061331], [2.192516, 4.677295, 3.881564], [0.729975, 7.026084, 4.574033], [2.192516, 0.725654, 5.120068], [2.192516, 6.570529, 17.007937], [0.734173, 2.246441, 15.753248], [2.192516, 4.618513, 15.070221], [0.745261, 7.104201, 14.615938], [2.192516, 0.686304, 13.851413], [0.735801, 3.111707, 13.033902], [2.192516, 5.619839, 12.405185], [0.702833, 8.033499, 11.788736], [2.192516, 1.66629, 10.97041], [0.73097, 4.113195, 10.363649], [2.192516, 6.625946, 9.725761], [0.752642, 9.047284, 8.855392], [2.192516, 2.650526, 8.189594], [0.736233, 5.096921, 7.676514], [2.192516, 7.449571, 6.992868], [0.735398, 3.110613, 5.765202], [3.648969, 8.969561, 17.628959], [5.108081, 2.66905, 18.176717], [3.650958, 5.015634, 18.889642], [5.108113, 7.463906, 19.702668], [3.651644, 1.166606, 20.35486], [5.108757, 3.593615, 20.962423], [3.650553, 6.001898, 21.729536], [5.109071, 8.426786, 22.425551], [3.653168, 1.255013, 0.343583], [5.109839, 3.682627, 1.030094], [3.651164, 6.091042, 1.795307], [5.109973, 8.518514, 2.414126], [3.652033, 2.228369, 3.061331], [5.109837, 4.670339, 3.874865], [3.655057, 7.026084, 4.574033], [5.110525, 0.729168, 5.133546], [5.124832, 6.592679, 16.996237], [3.65086, 2.246441, 15.753248], [5.101763, 4.623459, 15.088711], [3.639772, 7.104201, 14.615938], [5.13321, 0.684359, 13.812852], [3.649232, 3.111707, 13.033902], [5.126859, 5.634658, 12.389445], [3.682199, 8.033499, 11.788736], [5.110318, 1.633995, 11.00219], [3.654063, 4.113195, 10.363649], [5.115458, 6.614476, 9.736315], [3.632391, 9.047284, 8.855392], [5.11024, 2.623063, 8.189676], [3.6488, 5.096921, 7.676514], [5.112885, 7.461762, 7.010218], [3.649635, 3.110613, 5.765202], [6.566997, 8.978402, 17.640836], [8.025912, 2.66905, 18.176717], [6.566997, 5.01815, 18.883438], [8.025881, 7.463906, 19.702668], [6.566997, 1.170166, 20.359591], [8.025237, 3.593615, 20.962423], [6.566997, 6.002076, 21.725937], [8.024922, 8.426786, 22.425551], [6.566997, 1.258177, 0.344266], [8.024154, 3.682627, 1.030094], [6.566997, 6.091493, 1.795826], [8.02402, 8.518514, 2.414126], [6.566997, 2.228291, 3.064221], [8.024157, 4.670339, 3.874865], [6.566997, 7.022341, 4.580407], [8.023469, 0.729168, 5.133546], [8.009162, 6.592679, 16.996237], [6.566997, 2.239862, 15.745432], [8.03223, 4.623459, 15.088711], [6.566997, 7.088949, 14.495627], [8.000784, 0.684359, 13.812852], [6.566997, 3.164883, 13.04538], [8.007135, 5.634658, 12.389445], [6.566997, 8.043857, 11.747082], [8.023675, 1.633995, 11.00219], [6.566997, 4.051124, 10.339782], [8.018536, 6.614476, 9.736315], [6.566997, 9.001607, 8.956786], [8.023754, 2.623063, 8.189676], [6.566997, 5.092244, 7.67926], [8.021109, 7.461762, 7.010218], [6.566997, 3.110258, 5.771395]]}, "relaxed_by_dft_angstrom": {"symbols": ["Au", "Au", "Au", "Au", "Au", "Au", "Au", "Au", "Au", "Au", "Au", "Au", "Au", "Au", "Au", "Au", "Au", "Au", "Au", "Au", "Au", "Au", "Au", "Au", "Au", "Au", "Au", "Au", "Au", "Au", "Au", "Au", "Au", "Au", "Au", "Au", "Au", "Au", "Au", "Au", "Au", "Au", "Au", "Au", "Au", "Au", "Au", "Au", "Au", "Au", "Au", "Au", "Au", "Au", "Au", "Au", "Au", "Au", "Au", "Au", "Au", "Au", "Au", "Au", "Au", "Au", "Au", "Au", "Au", "Au", "Au", "Au", "Au", "Au", "Au", "Au", "Au", "Au", "Au", "Au", "Au", "Au", "Au", "Au", "Au", "Au", "Au", "Nb", "Au", "Au", "Au", "Au", "Au", "Au", "Au", "Au"], "cell": [[8.748961, 0.0, 0.0], [0.0, 8.748961, 0.0], [0.0, 0.874896, 22.723757]], "positions": [[0.735407, 8.965189, 17.61781], [2.192516, 2.660074, 18.205399], [0.732983, 5.014435, 18.891118], [2.192516, 7.466207, 19.698078], [0.7357, 1.162573, 20.355526], [2.192516, 3.591694, 20.980827], [0.735915, 6.001949, 21.72838], [2.192516, 8.423973, 22.426949], [0.732714, 1.260755, 0.340929], [2.192516, 3.687997, 1.036178], [0.732564, 6.092369, 1.798108], [2.192516, 8.522157, 2.402248], [0.732286, 2.230905, 3.059727], [2.192516, 4.671608, 3.879675], [0.72929, 7.021687, 4.570936], [2.192516, 0.718676, 5.112396], [2.192516, 6.552828, 17.014699], [0.7339, 2.257387, 15.755959], [2.192516, 4.619243, 15.053421], [0.748753, 7.101297, 14.625022], [2.192516, 0.684665, 13.859217], [0.727884, 3.105815, 13.027369], [2.192516, 5.613895, 12.392034], [0.703431, 8.032244, 11.803911], [2.192516, 1.662047, 10.964973], [0.726465, 4.108731, 10.364375], [2.192516, 6.634806, 9.722802], [0.755581, 9.053502, 8.846427], [2.192516, 2.662177, 8.189814], [0.730544, 5.097676, 7.686538], [2.192516, 7.444379, 6.987857], [0.737088, 3.10521, 5.76732], [3.649625, 8.965189, 17.61781], [5.106125, 2.665005, 18.182321], [3.65205, 5.014435, 18.891118], [5.107096, 7.462488, 19.704637], [3.649333, 1.162573, 20.355526], [5.106534, 3.589856, 20.961241], [3.649118, 6.001949, 21.72838], [5.10748, 8.426269, 22.423441], [3.652318, 1.260755, 0.340929], [5.108873, 3.687065, 1.027424], [3.652469, 6.092369, 1.798108], [5.109989, 8.52402, 2.407138], [3.652746, 2.230905, 3.059727], [5.110546, 4.669552, 3.874856], [3.655743, 7.021687, 4.570936], [5.111934, 0.730302, 5.130642], [5.128832, 6.588836, 16.999894], [3.651132, 2.257387, 15.755959], [5.106589, 4.626883, 15.078408], [3.636279, 7.101297, 14.625022], [5.131409, 0.678906, 13.833565], [3.657148, 3.105815, 13.027369], [5.129825, 5.634846, 12.383267], [3.681601, 8.032244, 11.803911], [5.107551, 1.620795, 10.99031], [3.658567, 4.108731, 10.364375], [5.114443, 6.638177, 9.742211], [3.629452, 9.053502, 8.846427], [5.116441, 2.628161, 8.18583], [3.654489, 5.097676, 7.686538], [5.111786, 7.460816, 7.004559], [3.647945, 3.10521, 5.76732], [6.566997, 8.977526, 17.642446], [8.027868, 2.665005, 18.182321], [6.566997, 5.014893, 18.894974], [8.026898, 7.462488, 19.704637], [6.566997, 1.168295, 20.363588], [8.02746, 3.589856, 20.961241], [6.566997, 6.000636, 21.728223], [8.026514, 8.426269, 22.423441], [6.566997, 1.263511, 0.34265], [8.025121, 3.687065, 1.027424], [6.566997, 6.095618, 1.794201], [8.024005, 8.52402, 2.407138], [6.566997, 2.23396, 3.061859], [8.023447, 4.669552, 3.874856], [6.566997, 7.025367, 4.572387], [8.022059, 0.730302, 5.130642], [8.005161, 6.588836, 16.999894], [6.566997, 2.24566, 15.755384], [8.027404, 4.626883, 15.078408], [6.566997, 7.08418, 14.507275], [8.002584, 0.678906, 13.833565], [6.566997, 3.147359, 13.037519], [8.004168, 5.634846, 12.383267], [6.566997, 8.04727, 11.776123], [8.026443, 1.620795, 10.99031], [6.566997, 4.049387, 10.340815], [8.01955, 6.638177, 9.742211], [6.566997, 9.006002, 8.9426], [8.017553, 2.628161, 8.18583], [6.566997, 5.103985, 7.689529], [8.022208, 7.460816, 7.004559], [6.566997, 3.11422, 5.773079]]}}, {"cell": "Σ9(221) tilt boundary with one Nb", "site": "in place of one Au, 0.1 Å from site 4, with like sites only 2.92 Å apart, 11 neighbours at 2.81–2.94 Å and the next at 3.68", "energy_from_the_grain_eV": 0.097, "dft_version": "0.2.0", "k_mesh": [4, 4, 2], "energy_eV": -1255093.4878376287, "stress_GPa": [[1.8256, -0.0, -0.0], [-0.0, 0.7437, -0.0081], [-0.0, -0.0081, 0.0719]], "total_site_moment_bohr_magnetons": 0.01, "start_made_by": "relaxation in the learned potential PET-OMat", "start_angstrom": {"symbols": ["Au", "Au", "Au", "Au", "Au", "Au", "Au", "Au", "Au", "Au", "Au", "Au", "Au", "Au", "Au", "Au", "Au", "Au", "Au", "Au", "Au", "Au", "Au", "Au", "Au", "Au", "Au", "Au", "Nb", "Au", "Au", "Au", "Au", "Au", "Au", "Au", "Au", "Au", "Au", "Au", "Au", "Au", "Au", "Au", "Au", "Au", "Au", "Au", "Au", "Au", "Au", "Au", "Au", "Au", "Au", "Au", "Au", "Au", "Au", "Au", "Au", "Au", "Au", "Au", "Au", "Au", "Au", "Au", "Au", "Au", "Au", "Au", "Au", "Au", "Au", "Au", "Au", "Au", "Au", "Au", "Au", "Au", "Au", "Au", "Au", "Au", "Au", "Au", "Au", "Au", "Au", "Au", "Au", "Au", "Au", "Au"], "cell": [[8.748961, 0.0, 0.0], [0.0, 8.748961, 0.0], [0.0, 0.874896, 22.723757]], "positions": [[0.735322, 8.958661, 17.633421], [2.192516, 2.660712, 18.179009], [0.735387, 5.00928, 18.89021], [2.192516, 7.458412, 19.701141], [0.736735, 1.169748, 20.352204], [2.192516, 3.594156, 20.971243], [0.73665, 6.007133, 21.730746], [2.192516, 8.437474, 22.429522], [0.736679, 1.266397, 0.34555], [2.192516, 3.691746, 1.038161], [0.73521, 6.104508, 1.795891], [2.192516, 8.544762, 2.430151], [0.733675, 2.250733, 3.073299], [2.192516, 4.683925, 3.879486], [0.727685, 7.046327, 4.564199], [2.192516, 0.740998, 5.175732], [2.192516, 6.56933, 16.999612], [0.734468, 2.227582, 15.750476], [2.192516, 4.601762, 15.080405], [0.732447, 7.070968, 14.586675], [2.192516, 0.670473, 13.853376], [0.731384, 3.094642, 13.032718], [2.192516, 5.589688, 12.401383], [0.728807, 8.01642, 11.792656], [2.192516, 1.642248, 10.967435], [0.760459, 4.073449, 10.331912], [2.192516, 6.665577, 9.735703], [0.761919, 9.085214, 8.814941], [2.192516, 2.692221, 8.250601], [0.74162, 5.110478, 7.697373], [2.192516, 7.418271, 6.980023], [0.765932, 3.108023, 5.817781], [3.64971, 8.958661, 17.633421], [5.109036, 2.660255, 18.179641], [3.649646, 5.00928, 18.89021], [5.107698, 7.458523, 19.701048], [3.648298, 1.169748, 20.352204], [5.107863, 3.594346, 20.966034], [3.648383, 6.007133, 21.730746], [5.104609, 8.437908, 22.41658], [3.648354, 1.266397, 0.34555], [5.108117, 3.696563, 1.030235], [3.649823, 6.104508, 1.795891], [5.107353, 8.535409, 2.401227], [3.651358, 2.250733, 3.073299], [5.105562, 4.683427, 3.881175], [3.657347, 7.046327, 4.564199], [5.11303, 0.755921, 5.107404], [5.108602, 6.571794, 17.000653], [3.650565, 2.227582, 15.750476], [5.112583, 4.60113, 15.084025], [3.652586, 7.070968, 14.586675], [5.107197, 0.66366, 13.854866], [3.653649, 3.094642, 13.032718], [5.101931, 5.567353, 12.386064], [3.656226, 8.01642, 11.792656], [5.115255, 1.634551, 10.982991], [3.624574, 4.073449, 10.331912], [5.106405, 6.616785, 9.720849], [3.623113, 9.085214, 8.814941], [5.079027, 2.648666, 8.188631], [3.643413, 5.110478, 7.697373], [5.121361, 7.491136, 6.996003], [3.619101, 3.108023, 5.817781], [6.566997, 8.958354, 17.639251], [8.024958, 2.660255, 18.179641], [6.566997, 5.009904, 18.885902], [8.026295, 7.458523, 19.701048], [6.566997, 1.17007, 20.35508], [8.026131, 3.594346, 20.966034], [6.566997, 6.008094, 21.725013], [8.029385, 8.437908, 22.41658], [6.566997, 1.270077, 0.340817], [8.025877, 3.696563, 1.030235], [6.566997, 6.108562, 1.781424], [8.026641, 8.535409, 2.401227], [6.566997, 2.255074, 3.058407], [8.028431, 4.683427, 3.881175], [6.566997, 7.042281, 4.562377], [8.020964, 0.755921, 5.107404], [8.025392, 6.571794, 17.000653], [6.566997, 2.219603, 15.750391], [8.021411, 4.60113, 15.084025], [6.566997, 7.070594, 14.580297], [8.026797, 0.66366, 13.854866], [6.566997, 3.087324, 13.034028], [8.032063, 5.567353, 12.386064], [6.566997, 8.004118, 11.7867], [8.018739, 1.634551, 10.982991], [6.566997, 4.081508, 10.35283], [8.027589, 6.616785, 9.720849], [6.566997, 9.049026, 8.889406], [8.054967, 2.648666, 8.188631], [6.566997, 5.114657, 7.68536], [8.012633, 7.491136, 6.996003], [6.566997, 3.136706, 5.772415]]}, "relaxed_by_dft_angstrom": {"symbols": ["Au", "Au", "Au", "Au", "Au", "Au", "Au", "Au", "Au", "Au", "Au", "Au", "Au", "Au", "Au", "Au", "Au", "Au", "Au", "Au", "Au", "Au", "Au", "Au", "Au", "Au", "Au", "Au", "Nb", "Au", "Au", "Au", "Au", "Au", "Au", "Au", "Au", "Au", "Au", "Au", "Au", "Au", "Au", "Au", "Au", "Au", "Au", "Au", "Au", "Au", "Au", "Au", "Au", "Au", "Au", "Au", "Au", "Au", "Au", "Au", "Au", "Au", "Au", "Au", "Au", "Au", "Au", "Au", "Au", "Au", "Au", "Au", "Au", "Au", "Au", "Au", "Au", "Au", "Au", "Au", "Au", "Au", "Au", "Au", "Au", "Au", "Au", "Au", "Au", "Au", "Au", "Au", "Au", "Au", "Au", "Au"], "cell": [[8.748961, 0.0, 0.0], [0.0, 8.748961, 0.0], [0.0, 0.874896, 22.723757]], "positions": [[0.733467, 8.957883, 17.637245], [2.192516, 2.659263, 18.18119], [0.73791, 5.008108, 18.890011], [2.192516, 7.457354, 19.698967], [0.738324, 1.165654, 20.358226], [2.192516, 3.590966, 20.971087], [0.734412, 6.004453, 21.727176], [2.192516, 8.426457, 22.425614], [0.737093, 1.269627, 0.345759], [2.192516, 3.69656, 1.030262], [0.729854, 6.106226, 1.793009], [2.192516, 8.537261, 2.412217], [0.731782, 2.257103, 3.06827], [2.192516, 4.682055, 3.864994], [0.728889, 7.035256, 4.561622], [2.192516, 0.731671, 5.129872], [2.192516, 6.569744, 16.997763], [0.735937, 2.23087, 15.757815], [2.192516, 4.606332, 15.075919], [0.729097, 7.07497, 14.591414], [2.192516, 0.671222, 13.862562], [0.727549, 3.091507, 13.037223], [2.192516, 5.578077, 12.39638], [0.732118, 8.012719, 11.807312], [2.192516, 1.639337, 10.982232], [0.76055, 4.066725, 10.333392], [2.192516, 6.670754, 9.73277], [0.761517, 9.092186, 8.824951], [2.192516, 2.690884, 8.241751], [0.741163, 5.106373, 7.696006], [2.192516, 7.436869, 6.979155], [0.768802, 3.099869, 5.815232], [3.651566, 8.957883, 17.637245], [5.108118, 2.658385, 18.186284], [3.647122, 5.008108, 18.890011], [5.109659, 7.458442, 19.701666], [3.646709, 1.165654, 20.358226], [5.103684, 3.593467, 20.967697], [3.650621, 6.004453, 21.727176], [5.10561, 8.43818, 22.412586], [3.647939, 1.269627, 0.345759], [5.109214, 3.70244, 1.030414], [3.655179, 6.106226, 1.793009], [5.108329, 8.541081, 2.390925], [3.65325, 2.257103, 3.06827], [5.106714, 4.678912, 3.880381], [3.656144, 7.035256, 4.561622], [5.111314, 0.743582, 5.101609], [5.108626, 6.566859, 17.00738], [3.649096, 2.23087, 15.757815], [5.109658, 4.609557, 15.078243], [3.655936, 7.07497, 14.591414], [5.110579, 0.674576, 13.859653], [3.657483, 3.091507, 13.037223], [5.100448, 5.573614, 12.384237], [3.652914, 8.012719, 11.807312], [5.119651, 1.631105, 10.982711], [3.624483, 4.066725, 10.333392], [5.101891, 6.624813, 9.722268], [3.623516, 9.092186, 8.824951], [5.081054, 2.646028, 8.185586], [3.64387, 5.106373, 7.696006], [5.114608, 7.482113, 6.992755], [3.616231, 3.099869, 5.815232], [6.566997, 8.959688, 17.635522], [8.025876, 2.658385, 18.186284], [6.566997, 5.008311, 18.900226], [8.024335, 7.458442, 19.701666], [6.566997, 1.173487, 20.356809], [8.03031, 3.593467, 20.967697], [6.566997, 6.008192, 21.727697], [8.028384, 8.43818, 22.412586], [6.566997, 1.280288, 0.339534], [8.02478, 3.70244, 1.030414], [6.566997, 6.115515, 1.783324], [8.025665, 8.541081, 2.390925], [6.566997, 2.254095, 3.061368], [8.02728, 4.678912, 3.880381], [6.566997, 7.037107, 4.560089], [8.02268, 0.743582, 5.101609], [8.025368, 6.566859, 17.00738], [6.566997, 2.237296, 15.759082], [8.024335, 4.609557, 15.078243], [6.566997, 7.085495, 14.593729], [8.023414, 0.674576, 13.859653], [6.566997, 3.098616, 13.031296], [8.033546, 5.573614, 12.384237], [6.566997, 8.006773, 11.798444], [8.014343, 1.631105, 10.982711], [6.566997, 4.086145, 10.353039], [8.032103, 6.624813, 9.722268], [6.566997, 9.0416, 8.887024], [8.05294, 2.646028, 8.185586], [6.566997, 5.110471, 7.691069], [8.019386, 7.482113, 6.992755], [6.566997, 3.128434, 5.768536]]}}, {"cell": "Σ9(221) tilt boundary with one Nb", "site": "in place of one Au, 0.1 Å from site 6, with like sites only 2.92 Å apart, 11 neighbours at 2.81–2.89 Å and the next at 4.15", "energy_from_the_grain_eV": 0.121, "dft_version": "0.2.0", "k_mesh": [4, 4, 2], "energy_eV": -1255093.4642810915, "stress_GPa": [[1.7956, -0.0, -0.0], [-0.0, 0.8294, -0.0665], [-0.0, -0.0665, 0.044]], "total_site_moment_bohr_magnetons": 0.0, "start_made_by": "relaxation in the learned potential PET-OMat", "start_angstrom": {"symbols": ["Au", "Au", "Au", "Au", "Au", "Au", "Au", "Au", "Au", "Au", "Au", "Au", "Au", "Au", "Au", "Au", "Au", "Au", "Au", "Au", "Au", "Au", "Au", "Au", "Au", "Au", "Au", "Au", "Au", "Au", "Au", "Au", "Au", "Au", "Au", "Au", "Au", "Au", "Au", "Au", "Au", "Au", "Au", "Au", "Au", "Au", "Au", "Au", "Au", "Au", "Au", "Au", "Au", "Au", "Au", "Au", "Au", "Au", "Au", "Au", "Au", "Au", "Au", "Au", "Au", "Au", "Nb", "Au", "Au", "Au", "Au", "Au", "Au", "Au", "Au", "Au", "Au", "Au", "Au", "Au", "Au", "Au", "Au", "Au", "Au", "Au", "Au", "Au", "Au", "Au", "Au", "Au", "Au", "Au", "Au", "Au"], "cell": [[8.748961, 0.0, 0.0], [0.0, 8.748961, 0.0], [0.0, 0.874896, 22.723757]], "positions": [[0.72377, 8.963657, 17.633784], [2.192516, 2.684411, 18.173201], [0.698107, 5.03666, 18.905315], [2.192516, 7.473388, 19.700548], [0.735043, 1.19908, 20.337182], [2.192516, 3.621927, 20.965032], [0.750591, 6.02446, 21.758022], [2.192516, 8.462235, 22.41473], [0.736291, 1.261337, 0.345616], [2.192516, 3.679028, 1.047531], [0.73285, 6.102241, 1.795207], [2.192516, 8.521316, 2.421899], [0.732625, 2.233971, 3.066606], [2.192516, 4.686526, 3.874139], [0.732136, 7.034561, 4.577849], [2.192516, 0.737555, 5.135531], [2.192516, 6.555031, 17.005481], [0.737934, 2.217576, 15.754084], [2.192516, 4.593728, 15.074821], [0.741387, 7.073525, 14.595625], [2.192516, 0.670115, 13.851397], [0.730894, 3.08644, 13.028755], [2.192516, 5.587657, 12.40202], [0.735406, 8.027649, 11.787329], [2.192516, 1.662929, 10.971045], [0.731418, 4.100306, 10.358108], [2.192516, 6.603941, 9.730347], [0.736231, 9.025744, 8.891597], [2.192516, 2.625375, 8.182228], [0.733897, 5.093505, 7.685101], [2.192516, 7.457969, 7.004246], [0.735109, 3.127008, 5.763632], [3.661262, 8.963657, 17.633784], [5.147697, 2.77463, 18.14341], [3.686926, 5.03666, 18.905315], [5.104538, 7.47453, 19.691175], [3.649989, 1.19908, 20.337182], [5.1185, 3.594637, 20.952254], [3.634441, 6.02446, 21.758022], [5.105121, 8.435512, 22.42167], [3.648741, 1.261337, 0.345616], [5.111429, 3.688391, 1.030069], [3.652182, 6.102241, 1.795207], [5.111192, 8.522705, 2.413313], [3.652408, 2.233971, 3.066606], [5.111158, 4.687791, 3.872383], [3.652897, 7.034561, 4.577849], [5.109176, 0.738002, 5.130703], [5.145837, 6.526334, 17.018598], [3.647099, 2.217576, 15.754084], [5.102475, 4.593389, 15.066071], [3.643646, 7.073525, 14.595625], [5.102996, 0.656009, 13.861256], [3.654139, 3.08644, 13.028755], [5.107162, 5.595296, 12.406745], [3.649627, 8.027649, 11.787329], [5.108843, 1.656835, 10.96291], [3.653615, 4.100306, 10.358108], [5.1091, 6.604295, 9.731126], [3.648802, 9.025744, 8.891597], [5.11004, 2.62016, 8.174981], [3.651136, 5.093505, 7.685101], [5.10991, 7.459842, 7.005667], [3.649923, 3.127008, 5.763632], [6.566997, 9.007601, 17.633961], [7.986297, 2.77463, 18.14341], [6.566997, 5.088095, 18.987645], [8.029456, 7.47453, 19.691175], [6.566997, 1.15173, 20.365235], [8.015494, 3.594637, 20.952254], [6.566997, 5.981492, 21.656832], [8.028873, 8.435512, 22.42167], [6.566997, 1.258163, 0.348812], [8.022565, 3.688391, 1.030069], [6.566997, 6.088688, 1.760857], [8.022801, 8.522705, 2.413313], [6.566997, 2.236596, 3.061691], [8.022835, 4.687791, 3.872383], [6.566997, 7.037514, 4.568047], [8.024818, 0.738002, 5.130703], [7.988157, 6.526334, 17.018598], [6.566997, 2.213946, 15.719262], [8.031519, 4.593389, 15.066071], [6.566997, 7.068953, 14.592579], [8.030998, 0.656009, 13.861256], [6.566997, 3.081836, 13.018218], [8.026832, 5.595296, 12.406745], [6.566997, 8.028446, 11.793555], [8.02515, 1.656835, 10.96291], [6.566997, 4.102461, 10.358441], [8.024893, 6.604295, 9.731126], [6.566997, 9.021698, 8.892588], [8.023954, 2.62016, 8.174981], [6.566997, 5.091809, 7.684473], [8.024083, 7.459842, 7.005667], [6.566997, 3.127364, 5.75895]]}, "relaxed_by_dft_angstrom": {"symbols": ["Au", "Au", "Au", "Au", "Au", "Au", "Au", "Au", "Au", "Au", "Au", "Au", "Au", "Au", "Au", "Au", "Au", "Au", "Au", "Au", "Au", "Au", "Au", "Au", "Au", "Au", "Au", "Au", "Au", "Au", "Au", "Au", "Au", "Au", "Au", "Au", "Au", "Au", "Au", "Au", "Au", "Au", "Au", "Au", "Au", "Au", "Au", "Au", "Au", "Au", "Au", "Au", "Au", "Au", "Au", "Au", "Au", "Au", "Au", "Au", "Au", "Au", "Au", "Au", "Au", "Au", "Nb", "Au", "Au", "Au", "Au", "Au", "Au", "Au", "Au", "Au", "Au", "Au", "Au", "Au", "Au", "Au", "Au", "Au", "Au", "Au", "Au", "Au", "Au", "Au", "Au", "Au", "Au", "Au", "Au", "Au"], "cell": [[8.748961, 0.0, 0.0], [0.0, 8.748961, 0.0], [0.0, 0.874896, 22.723757]], "positions": [[0.716727, 8.973184, 17.648], [2.192516, 2.68102, 18.186915], [0.701738, 5.03818, 18.904817], [2.192516, 7.468704, 19.702104], [0.731291, 1.18458, 20.354186], [2.192516, 3.615016, 20.972987], [0.749895, 6.022447, 21.757847], [2.192516, 8.453908, 22.422182], [0.732038, 1.267404, 0.343527], [2.192516, 3.68, 1.043847], [0.735397, 6.101251, 1.800482], [2.192516, 8.52451, 2.416601], [0.728221, 2.237634, 3.063143], [2.192516, 4.682412, 3.877073], [0.733573, 7.033329, 4.578996], [2.192516, 0.733912, 5.12834], [2.192516, 6.578292, 17.000879], [0.737516, 2.221445, 15.757362], [2.192516, 4.59566, 15.082398], [0.742637, 7.073541, 14.586228], [2.192516, 0.67606, 13.847731], [0.730812, 3.088143, 13.031362], [2.192516, 5.588253, 12.398859], [0.732895, 8.028656, 11.788102], [2.192516, 1.662454, 10.970771], [0.733611, 4.097031, 10.356445], [2.192516, 6.605099, 9.726475], [0.736193, 9.023655, 8.894959], [2.192516, 2.624469, 8.178802], [0.734165, 5.090347, 7.682432], [2.192516, 7.457467, 7.003461], [0.734075, 3.120147, 5.76163], [3.668306, 8.973184, 17.648], [5.140275, 2.774412, 18.148909], [3.683294, 5.03818, 18.904817], [5.108583, 7.46043, 19.691466], [3.653741, 1.18458, 20.354186], [5.118503, 3.5956, 20.941969], [3.635138, 6.022447, 21.757847], [5.109638, 8.426927, 22.426369], [3.652995, 1.267404, 0.343527], [5.111177, 3.69871, 1.028913], [3.649635, 6.101251, 1.800482], [5.109696, 8.525301, 2.404239], [3.656812, 2.237634, 3.063143], [5.113595, 4.689883, 3.876847], [3.65146, 7.033329, 4.578996], [5.109611, 0.734483, 5.127736], [5.141037, 6.540936, 17.009303], [3.647517, 2.221445, 15.757362], [5.102207, 4.598492, 15.069326], [3.642396, 7.073541, 14.586228], [5.103705, 0.659755, 13.864438], [3.654221, 3.088143, 13.031362], [5.105989, 5.592148, 12.401642], [3.652137, 8.028656, 11.788102], [5.110658, 1.658943, 10.966347], [3.651422, 4.097031, 10.356445], [5.107939, 6.601662, 9.728253], [3.648839, 9.023655, 8.894959], [5.110789, 2.616528, 8.175062], [3.650868, 5.090347, 7.682432], [5.111719, 7.458064, 7.005717], [3.650957, 3.120147, 5.76163], [6.566997, 9.015301, 17.641362], [7.993719, 2.774412, 18.148909], [6.566997, 5.07534, 18.941896], [8.025411, 7.46043, 19.691466], [6.566997, 1.142649, 20.379587], [8.015491, 3.5956, 20.941969], [6.566997, 5.97233, 21.653839], [8.024356, 8.426927, 22.426369], [6.566997, 1.274722, 0.349146], [8.022817, 3.69871, 1.028913], [6.566997, 6.090864, 1.768372], [8.024297, 8.525301, 2.404239], [6.566997, 2.238516, 3.061524], [8.020398, 4.689883, 3.876847], [6.566997, 7.044328, 4.567], [8.024383, 0.734483, 5.127736], [7.992957, 6.540936, 17.009303], [6.566997, 2.220611, 15.724728], [8.031786, 4.598492, 15.069326], [6.566997, 7.070289, 14.579634], [8.030289, 0.659755, 13.864438], [6.566997, 3.088422, 13.02253], [8.028005, 5.592148, 12.401642], [6.566997, 8.02789, 11.792516], [8.023336, 1.658943, 10.966347], [6.566997, 4.100669, 10.354809], [8.026055, 6.601662, 9.728253], [6.566997, 9.018811, 8.899727], [8.023205, 2.616528, 8.175062], [6.566997, 5.088167, 7.681197], [8.022274, 7.458064, 7.005717], [6.566997, 3.119043, 5.758224]]}}, {"cell": "clean Σ11(113) tilt boundary", "k_mesh": [4, 4, 2], "energy_eV": -1263695.1050534805, "stress_GPa": [[1.6013, 0.0228, -0.0602], [0.0228, 1.009, -0.0839], [-0.0602, -0.0839, 0.1366]], "total_site_moment_bohr_magnetons": 0.0, "start_made_by": "relaxation in the learned potential PET-OMat", "start_angstrom": {"symbols": ["Au", "Au", "Au", "Au", "Au", "Au", "Au", "Au", "Au", "Au", "Au", "Au", "Au", "Au", "Au", "Au", "Au", "Au", "Au", "Au", "Au", "Au", "Au", "Au", "Au", "Au", "Au", "Au", "Au", "Au", "Au", "Au", "Au", "Au", "Au", "Au", "Au", "Au", "Au", "Au", "Au", "Au", "Au", "Au", "Au", "Au", "Au", "Au", "Au", "Au", "Au", "Au", "Au", "Au", "Au", "Au", "Au", "Au", "Au", "Au", "Au", "Au", "Au", "Au", "Au", "Au", "Au", "Au", "Au", "Au", "Au", "Au", "Au", "Au", "Au", "Au", "Au", "Au", "Au", "Au", "Au", "Au", "Au", "Au", "Au", "Au", "Au", "Au", "Au", "Au", "Au", "Au", "Au", "Au", "Au", "Au"], "cell": [[8.748961, 0.0, -0.0], [0.0, 9.672341, 0.0], [-1.45816, 0.322411, 20.203903]], "positions": [[1.474496, 0.889188, 15.903014], [1.472455, 3.501271, 17.052538], [0.012107, 1.27836, 18.371809], [0.009896, 3.880504, 19.562474], [2.925532, 1.340649, 0.649553], [2.923322, 3.942793, 1.840217], [1.462973, 1.719882, 3.159488], [1.460933, 4.331966, 4.309012], [0.013176, 3.117841, 14.535569], [1.46879, 0.89803, 13.159774], [1.469209, 3.515287, 12.022887], [0.009664, 1.307419, 10.686783], [2.925765, 3.913735, 9.525243], [1.46622, 1.705866, 8.18914], [1.466639, 4.323123, 7.052253], [2.922253, 2.103312, 5.676458], [2.932656, 5.725358, 15.903014], [2.930615, 8.337442, 17.052538], [1.470267, 6.114531, 18.371809], [1.468057, 8.716675, 19.562474], [4.383692, 6.17682, 0.649553], [4.381482, 8.778964, 1.840217], [2.921134, 6.556053, 3.159488], [2.919093, 9.168136, 4.309012], [1.471336, 7.954012, 14.535569], [2.92695, 5.734201, 13.159774], [2.927369, 8.351458, 12.022887], [1.467824, 6.143589, 10.686783], [4.383925, 8.749905, 9.525243], [2.92438, 6.542037, 8.18914], [2.924799, 9.159294, 7.052253], [4.380413, 6.939483, 5.676458], [4.390816, 0.889188, 15.903014], [4.388776, 3.501271, 17.052538], [2.928428, 1.27836, 18.371809], [2.926217, 3.880504, 19.562474], [5.841853, 1.340649, 0.649553], [5.839642, 3.942793, 1.840217], [4.379294, 1.719882, 3.159488], [4.377253, 4.331966, 4.309012], [2.929496, 3.117841, 14.535569], [4.38511, 0.89803, 13.159774], [4.385529, 3.515287, 12.022887], [2.925984, 1.307419, 10.686783], [5.842086, 3.913735, 9.525243], [4.382541, 1.705866, 8.18914], [4.382959, 4.323123, 7.052253], [5.838574, 2.103312, 5.676458], [5.848977, 5.725358, 15.903014], [5.846936, 8.337442, 17.052538], [4.386588, 6.114531, 18.371809], [4.384377, 8.716675, 19.562474], [7.300013, 6.17682, 0.649553], [7.297802, 8.778964, 1.840217], [5.837454, 6.556053, 3.159488], [5.835413, 9.168136, 4.309012], [4.387656, 7.954012, 14.535569], [5.84327, 5.734201, 13.159774], [5.843689, 8.351458, 12.022887], [4.384144, 6.143589, 10.686783], [7.300246, 8.749905, 9.525243], [5.840701, 6.542037, 8.18914], [5.84112, 9.159294, 7.052253], [7.296734, 6.939483, 5.676458], [7.307137, 0.889188, 15.903014], [7.305096, 3.501271, 17.052538], [5.844748, 1.27836, 18.371809], [5.842537, 3.880504, 19.562474], [0.009212, 1.340649, 0.649553], [0.007001, 3.942793, 1.840217], [7.295614, 1.719882, 3.159488], [7.293574, 4.331966, 4.309012], [5.845817, 3.117841, 14.535569], [7.301431, 0.89803, 13.159774], [7.30185, 3.515287, 12.022887], [5.842305, 1.307419, 10.686783], [0.009445, 3.913735, 9.525243], [7.298861, 1.705866, 8.18914], [7.29928, 4.323123, 7.052253], [0.005933, 2.103312, 5.676458], [0.016336, 5.725358, 15.903014], [0.014295, 8.337442, 17.052538], [7.302908, 6.114531, 18.371809], [7.300698, 8.716675, 19.562474], [1.467372, 6.17682, 0.649553], [1.465161, 8.778964, 1.840217], [0.004813, 6.556053, 3.159488], [0.002772, 9.168136, 4.309012], [7.303977, 7.954012, 14.535569], [0.010629, 5.734201, 13.159774], [0.011048, 8.351458, 12.022887], [7.300465, 6.143589, 10.686783], [1.467605, 8.749905, 9.525243], [0.00806, 6.542037, 8.18914], [0.008479, 9.159294, 7.052253], [1.464093, 6.939483, 5.676458]]}, "relaxed_by_dft_angstrom": {"symbols": ["Au", "Au", "Au", "Au", "Au", "Au", "Au", "Au", "Au", "Au", "Au", "Au", "Au", "Au", "Au", "Au", "Au", "Au", "Au", "Au", "Au", "Au", "Au", "Au", "Au", "Au", "Au", "Au", "Au", "Au", "Au", "Au", "Au", "Au", "Au", "Au", "Au", "Au", "Au", "Au", "Au", "Au", "Au", "Au", "Au", "Au", "Au", "Au", "Au", "Au", "Au", "Au", "Au", "Au", "Au", "Au", "Au", "Au", "Au", "Au", "Au", "Au", "Au", "Au", "Au", "Au", "Au", "Au", "Au", "Au", "Au", "Au", "Au", "Au", "Au", "Au", "Au", "Au", "Au", "Au", "Au", "Au", "Au", "Au", "Au", "Au", "Au", "Au", "Au", "Au", "Au", "Au", "Au", "Au", "Au", "Au"], "cell": [[8.748961, 0.0, 0.0], [0.0, 9.672341, 0.0], [-1.45816, 0.322411, 20.203903]], "positions": [[1.462733, 0.82337, 15.901835], [1.465332, 3.448402, 17.048125], [0.008065, 1.247848, 18.374719], [0.009498, 3.867455, 19.557189], [2.92593, 1.353698, 0.654838], [2.927363, 3.973306, 1.837307], [1.470097, 1.772751, 3.163901], [1.472696, 4.397784, 4.310191], [0.010022, 3.039723, 14.536268], [1.473554, 0.843399, 13.15572], [1.470501, 3.47619, 12.028495], [0.010741, 1.298794, 10.679949], [2.924688, 3.92236, 9.532078], [1.464928, 1.744964, 8.183531], [1.461875, 4.377754, 7.056307], [2.925407, 2.181431, 5.675758], [2.920893, 5.65954, 15.901835], [2.923492, 8.284573, 17.048125], [1.466226, 6.084018, 18.374719], [1.467659, 8.703626, 19.557189], [4.384091, 6.189869, 0.654838], [4.385524, 8.809476, 1.837307], [2.928257, 6.608922, 3.163901], [2.930856, 9.233954, 4.310191], [1.468182, 7.875893, 14.536268], [2.931714, 5.67957, 13.15572], [2.928662, 8.31236, 12.028495], [1.468901, 6.134964, 10.679949], [4.382848, 8.75853, 9.532078], [2.923088, 6.581134, 8.183531], [2.920035, 9.213925, 7.056307], [4.383567, 7.017601, 5.675758], [4.379053, 0.82337, 15.901835], [4.381652, 3.448402, 17.048125], [2.924386, 1.247848, 18.374719], [2.925819, 3.867455, 19.557189], [5.842251, 1.353698, 0.654838], [5.843684, 3.973306, 1.837307], [4.386417, 1.772751, 3.163901], [4.389017, 4.397784, 4.310191], [2.926343, 3.039723, 14.536268], [4.389874, 0.843399, 13.15572], [4.386822, 3.47619, 12.028495], [2.927061, 1.298794, 10.679949], [5.841008, 3.92236, 9.532078], [4.381248, 1.744964, 8.183531], [4.378195, 4.377754, 7.056307], [5.841727, 2.181431, 5.675758], [5.837213, 5.65954, 15.901835], [5.839812, 8.284573, 17.048125], [4.382546, 6.084018, 18.374719], [4.383979, 8.703626, 19.557189], [7.300411, 6.189869, 0.654838], [7.301844, 8.809476, 1.837307], [5.844578, 6.608922, 3.163901], [5.847177, 9.233954, 4.310191], [4.384503, 7.875893, 14.536268], [5.848035, 5.67957, 13.15572], [5.844982, 8.31236, 12.028495], [4.385221, 6.134964, 10.679949], [7.299168, 8.75853, 9.532078], [5.839408, 6.581134, 8.183531], [5.836355, 9.213925, 7.056307], [7.299887, 7.017601, 5.675758], [7.295373, 0.82337, 15.901835], [7.297973, 3.448402, 17.048125], [5.840706, 1.247848, 18.374719], [5.842139, 3.867455, 19.557189], [0.00961, 1.353698, 0.654838], [0.011043, 3.973306, 1.837307], [7.302738, 1.772751, 3.163901], [7.305337, 4.397784, 4.310191], [5.842663, 3.039723, 14.536268], [7.306195, 0.843399, 13.15572], [7.303142, 3.47619, 12.028495], [5.843382, 1.298794, 10.679949], [0.008368, 3.92236, 9.532078], [7.297568, 1.744964, 8.183531], [7.294516, 4.377754, 7.056307], [0.009086, 2.181431, 5.675758], [0.004572, 5.65954, 15.901835], [0.007172, 8.284573, 17.048125], [7.298866, 6.084018, 18.374719], [7.300299, 8.703626, 19.557189], [1.46777, 6.189869, 0.654838], [1.469203, 8.809476, 1.837307], [0.011937, 6.608922, 3.163901], [0.014536, 9.233954, 4.310191], [7.300823, 7.875893, 14.536268], [0.015394, 5.67957, 13.15572], [0.012341, 8.31236, 12.028495], [7.301542, 6.134964, 10.679949], [1.466528, 8.75853, 9.532078], [0.006767, 6.581134, 8.183531], [0.003715, 9.213925, 7.056307], [1.467247, 7.017601, 5.675758]]}}, {"cell": "Σ11(113) tilt boundary with one Nb", "site": "in place of one Au, 0.0 Å from site 2, with like sites only 2.92 Å apart, 12 neighbours at 2.83–2.95 Å and the next at 4.13", "energy_from_the_grain_eV": -0.121, "dft_version": "0.2.0", "k_mesh": [4, 4, 2], "energy_eV": -1255095.1641396622, "stress_GPa": [[1.5017, 0.0306, -0.0083], [0.0306, 0.9878, -0.0735], [-0.0083, -0.0735, 0.1467]], "total_site_moment_bohr_magnetons": 0.0, "start_made_by": "relaxation in the learned potential PET-OMat", "start_angstrom": {"symbols": ["Au", "Au", "Au", "Au", "Au", "Au", "Au", "Au", "Au", "Au", "Au", "Au", "Au", "Au", "Au", "Au", "Au", "Au", "Au", "Au", "Au", "Au", "Au", "Au", "Au", "Au", "Au", "Au", "Au", "Au", "Au", "Au", "Au", "Au", "Au", "Au", "Au", "Au", "Au", "Au", "Au", "Au", "Au", "Au", "Au", "Au", "Au", "Au", "Au", "Au", "Au", "Au", "Au", "Au", "Au", "Au", "Au", "Au", "Nb", "Au", "Au", "Au", "Au", "Au", "Au", "Au", "Au", "Au", "Au", "Au", "Au", "Au", "Au", "Au", "Au", "Au", "Au", "Au", "Au", "Au", "Au", "Au", "Au", "Au", "Au", "Au", "Au", "Au", "Au", "Au", "Au", "Au", "Au", "Au", "Au", "Au"], "cell": [[8.748961, 0.0, 0.0], [0.0, 9.672341, 0.0], [-1.45816, 0.322411, 20.203903]], "positions": [[1.461686, 0.79253, 15.892204], [1.462758, 3.424659, 17.059945], [0.008589, 1.239155, 18.375523], [0.005381, 3.865719, 19.564279], [2.923968, 1.362047, 0.656012], [2.926871, 3.987982, 1.841209], [1.468311, 1.794122, 3.165366], [1.47383, 4.42267, 4.313978], [0.009352, 2.995632, 14.546448], [1.475459, 0.797037, 13.139455], [1.474677, 3.447205, 12.030379], [0.034366, 1.340677, 10.662511], [2.93387, 3.965913, 9.536432], [1.472168, 1.776421, 8.165532], [1.464271, 4.419536, 7.061418], [2.927317, 2.209303, 5.678146], [2.913513, 5.64135, 15.919268], [2.921661, 8.265719, 17.049456], [1.465788, 6.073596, 18.392745], [1.469771, 8.707611, 19.566201], [4.386177, 6.19988, 0.659861], [4.385815, 8.825501, 1.846319], [2.929086, 6.629928, 3.167324], [2.922091, 9.259292, 4.312144], [1.466797, 7.830337, 14.53486], [2.913482, 5.61705, 13.17621], [2.965849, 8.282035, 12.031549], [1.472765, 6.14894, 10.697278], [4.400665, 8.776164, 9.565664], [2.930438, 6.614474, 8.20065], [2.92854, 9.240034, 7.063095], [4.378257, 7.044233, 5.675832], [4.371935, 0.800365, 15.907708], [4.378536, 3.433945, 17.047598], [2.923583, 1.239675, 18.375281], [2.92857, 3.865442, 19.564593], [5.841768, 1.362825, 0.65874], [5.845037, 3.988355, 1.841974], [4.38457, 1.793647, 3.168026], [4.390172, 4.420972, 4.314439], [2.925441, 2.996406, 14.544831], [4.408282, 0.785595, 13.146632], [4.397879, 3.456517, 12.044386], [2.914449, 1.340496, 10.663312], [5.846455, 3.935949, 9.54427], [4.390063, 1.770773, 8.192591], [4.374864, 4.399752, 7.062427], [5.841935, 2.209743, 5.6825], [5.832446, 5.647966, 15.90786], [5.839163, 8.273983, 17.053461], [4.381257, 6.080015, 18.375529], [4.383252, 8.706338, 19.561034], [7.300179, 6.200424, 0.655518], [7.299461, 8.825638, 1.843686], [5.845874, 6.630808, 3.167329], [5.842936, 9.257492, 4.318842], [4.407045, 7.864396, 14.494913], [5.850636, 5.696566, 13.163787], [5.848149, 8.299845, 12.016578], [4.414524, 6.165277, 10.711179], [7.290774, 8.775931, 9.566838], [5.841638, 6.592794, 8.151082], [5.844316, 9.241926, 7.065456], [7.306448, 7.044732, 5.677088], [7.300331, 0.799736, 15.908211], [7.295034, 3.432955, 17.04808], [5.84009, 1.246025, 18.375493], [5.841959, 3.871616, 19.558996], [0.004862, 1.363539, 0.657852], [0.009779, 3.989081, 1.843293], [7.300534, 1.794442, 3.172219], [7.304616, 4.42265, 4.315479], [5.841077, 3.01427, 14.544291], [7.292465, 0.785957, 13.147193], [7.300565, 3.457934, 12.045956], [5.849129, 1.27396, 10.707957], [0.009257, 3.965693, 9.536553], [7.302287, 1.771121, 8.191994], [7.302208, 4.400155, 7.06284], [0.010752, 2.210664, 5.680179], [0.000704, 5.641372, 15.920565], [0.008394, 8.265577, 17.05115], [7.29923, 6.079465, 18.376968], [7.299996, 8.706657, 19.560038], [1.465354, 6.200484, 0.661742], [1.464914, 8.824945, 1.839591], [0.011752, 6.632063, 3.169676], [0.01165, 9.261307, 4.315995], [7.27657, 7.863386, 14.494917], [0.042906, 5.616803, 13.177582], [-0.020202, 8.282067, 12.032847], [7.279929, 6.165431, 10.712876], [1.471861, 8.784054, 9.544769], [0.004208, 6.613737, 8.202733], [0.011135, 9.239018, 7.066199], [1.467731, 7.048092, 5.685026]]}, "relaxed_by_dft_angstrom": {"symbols": ["Au", "Au", "Au", "Au", "Au", "Au", "Au", "Au", "Au", "Au", "Au", "Au", "Au", "Au", "Au", "Au", "Au", "Au", "Au", "Au", "Au", "Au", "Au", "Au", "Au", "Au", "Au", "Au", "Au", "Au", "Au", "Au", "Au", "Au", "Au", "Au", "Au", "Au", "Au", "Au", "Au", "Au", "Au", "Au", "Au", "Au", "Au", "Au", "Au", "Au", "Au", "Au", "Au", "Au", "Au", "Au", "Au", "Au", "Nb", "Au", "Au", "Au", "Au", "Au", "Au", "Au", "Au", "Au", "Au", "Au", "Au", "Au", "Au", "Au", "Au", "Au", "Au", "Au", "Au", "Au", "Au", "Au", "Au", "Au", "Au", "Au", "Au", "Au", "Au", "Au", "Au", "Au", "Au", "Au", "Au", "Au"], "cell": [[8.748961, 0.0, 0.0], [0.0, 9.672341, 0.0], [-1.45816, 0.322411, 20.203903]], "positions": [[1.464895, 0.803824, 15.903247], [1.465762, 3.43068, 17.056226], [0.005069, 1.237742, 18.375315], [0.004249, 3.861701, 19.563623], [2.922957, 1.3598, 0.657043], [2.923017, 3.985142, 1.848318], [1.467331, 1.795596, 3.173191], [1.469271, 4.434127, 4.320083], [0.017809, 3.019667, 14.538094], [1.476583, 0.814177, 13.151141], [1.473049, 3.455068, 12.028785], [0.030679, 1.321392, 10.674826], [2.932272, 3.942728, 9.537996], [1.47057, 1.753195, 8.17245], [1.468866, 4.4032, 7.067158], [2.928912, 2.202704, 5.680234], [2.918908, 5.650761, 15.915656], [2.92467, 8.26736, 17.056052], [1.462968, 6.06941, 18.391874], [1.466938, 8.703955, 19.569123], [4.382771, 6.196351, 0.658516], [4.385952, 8.825205, 1.84629], [2.926262, 6.638528, 3.165847], [2.925521, 9.263765, 4.312715], [1.467644, 7.851334, 14.544378], [2.910698, 5.640238, 13.167978], [2.960326, 8.293212, 12.021232], [1.469742, 6.139005, 10.68794], [4.40723, 8.758733, 9.560953], [2.933528, 6.597467, 8.197575], [2.936577, 9.22882, 7.067357], [4.386742, 7.04184, 5.67572], [4.376483, 0.81598, 15.91254], [4.380553, 3.436359, 17.053663], [2.924211, 1.237694, 18.379058], [2.924537, 3.862027, 19.569444], [5.84427, 1.357776, 0.655532], [5.841725, 3.98741, 1.840031], [4.3855, 1.796798, 3.165228], [4.385771, 4.427456, 4.312954], [2.924473, 3.021678, 14.538424], [4.409063, 0.791075, 13.152982], [4.395234, 3.461184, 12.04052], [2.915319, 1.319298, 10.672449], [5.84527, 3.923727, 9.542227], [4.386028, 1.764217, 8.196622], [4.379624, 4.391674, 7.062314], [5.844537, 2.215076, 5.678306], [5.837686, 5.645496, 15.904143], [5.835196, 8.268862, 17.046155], [4.379023, 6.073104, 18.374671], [4.38417, 8.696063, 19.562416], [7.301914, 6.189726, 0.655242], [7.302196, 8.822352, 1.838373], [5.845357, 6.632946, 3.162539], [5.846695, 9.259964, 4.3133], [4.405197, 7.885689, 14.492687], [5.850429, 5.714102, 13.160604], [5.845901, 8.302689, 12.020419], [4.410215, 6.154299, 10.710729], [7.293963, 8.764005, 9.56954], [5.843451, 6.59031, 8.151703], [5.846174, 9.249922, 7.066729], [7.302779, 7.043629, 5.679088], [7.299966, 0.814414, 15.91148], [7.299887, 3.437332, 17.04418], [5.840488, 1.24269, 18.379081], [5.84326, 3.868953, 19.560395], [0.007649, 1.358747, 0.658561], [0.012147, 3.986351, 1.846609], [7.300002, 1.80116, 3.16522], [7.301399, 4.426801, 4.316006], [5.842578, 3.023153, 14.534319], [7.288036, 0.794064, 13.14973], [7.295527, 3.461359, 12.043585], [5.844078, 1.268056, 10.710248], [0.006561, 3.942601, 9.541824], [7.302995, 1.763316, 8.199248], [7.307446, 4.391483, 7.063013], [0.012867, 2.20529, 5.68141], [0.007645, 5.652513, 15.910027], [0.005589, 8.267369, 17.055496], [7.300554, 6.075454, 18.371897], [7.295656, 8.697268, 19.553586], [1.465285, 6.196023, 0.660913], [1.464636, 8.82465, 1.83627], [0.009908, 6.636141, 3.169375], [0.007875, 9.264501, 4.31369], [7.269278, 7.891978, 14.502388], [0.03519, 5.640063, 13.163589], [-0.01731, 8.293293, 12.036992], [7.279234, 6.159507, 10.705101], [1.47143, 8.766388, 9.540843], [0.006935, 6.596504, 8.195435], [0.008187, 9.23094, 7.069733], [1.470591, 7.057921, 5.68823]]}}, {"cell": "Σ11(113) tilt boundary with one Nb", "site": "in place of one Au, 0.0 Å from site 4, with like sites only 2.86 Å apart, 12 neighbours at 2.85–2.93 Å and the next at 4.07", "energy_from_the_grain_eV": -0.049, "dft_version": "0.2.0", "k_mesh": [4, 4, 2], "energy_eV": -1255095.092043379, "stress_GPa": [[1.4797, 0.0313, -0.0123], [0.0313, 1.0316, -0.0551], [-0.0123, -0.0551, 0.148]], "total_site_moment_bohr_magnetons": 0.0, "start_made_by": "relaxation in the learned potential PET-OMat", "start_angstrom": {"symbols": ["Au", "Au", "Au", "Au", "Au", "Au", "Au", "Au", "Au", "Au", "Au", "Au", "Nb", "Au", "Au", "Au", "Au", "Au", "Au", "Au", "Au", "Au", "Au", "Au", "Au", "Au", "Au", "Au", "Au", "Au", "Au", "Au", "Au", "Au", "Au", "Au", "Au", "Au", "Au", "Au", "Au", "Au", "Au", "Au", "Au", "Au", "Au", "Au", "Au", "Au", "Au", "Au", "Au", "Au", "Au", "Au", "Au", "Au", "Au", "Au", "Au", "Au", "Au", "Au", "Au", "Au", "Au", "Au", "Au", "Au", "Au", "Au", "Au", "Au", "Au", "Au", "Au", "Au", "Au", "Au", "Au", "Au", "Au", "Au", "Au", "Au", "Au", "Au", "Au", "Au", "Au", "Au", "Au", "Au", "Au", "Au"], "cell": [[8.748961, 0.0, 0.0], [0.0, 9.672341, 0.0], [-1.45816, 0.322411, 20.203903]], "positions": [[1.460152, 0.803792, 15.903112], [1.462109, 3.432317, 17.054767], [0.010919, 1.240811, 18.380539], [0.007113, 3.868545, 19.565328], [2.924303, 1.366078, 0.657915], [2.926951, 3.994366, 1.841361], [1.462908, 1.804385, 3.161947], [1.466016, 4.439159, 4.314646], [0.012376, 3.021618, 14.535791], [1.4718, 0.8221, 13.159493], [1.495325, 3.460782, 11.992592], [-0.006676, 1.254375, 10.699341], [2.930038, 3.927049, 9.522751], [1.497421, 1.797207, 8.212098], [1.47309, 4.411332, 7.087237], [2.924378, 2.215938, 5.638153], [2.916099, 5.643862, 15.921527], [2.923739, 8.273679, 17.054587], [1.465331, 6.074734, 18.383905], [1.469188, 8.704113, 19.562215], [4.384113, 6.19901, 0.663824], [4.382452, 8.827518, 1.841832], [2.9278, 6.63894, 3.170101], [2.925022, 9.266194, 4.314514], [1.466031, 7.852802, 14.542328], [2.936134, 5.6669, 13.190802], [2.930585, 8.292156, 12.030264], [1.489849, 6.09193, 10.666202], [4.383489, 8.760218, 9.540186], [2.928882, 6.570169, 8.209221], [2.928471, 9.246832, 7.065771], [4.381483, 7.06175, 5.685772], [4.383258, 0.80274, 15.904196], [4.378748, 3.431599, 17.047732], [2.924251, 1.24255, 18.375077], [2.927524, 3.867688, 19.563672], [5.838316, 1.365098, 0.658893], [5.847889, 3.993152, 1.844177], [4.388092, 1.804711, 3.162151], [4.392594, 4.439363, 4.317165], [2.922998, 3.013345, 14.539261], [4.389407, 0.823209, 13.160047], [4.368698, 3.461512, 11.991913], [2.931062, 1.329635, 10.680634], [5.812826, 3.90996, 9.538406], [4.361014, 1.797191, 8.213845], [4.380489, 4.412333, 7.088775], [5.833223, 2.219757, 5.6902], [5.833542, 5.635878, 15.900981], [5.837244, 8.262235, 17.057144], [4.383028, 6.077146, 18.382994], [4.384012, 8.704418, 19.565072], [7.300921, 6.199818, 0.661291], [7.299799, 8.827322, 1.843743], [5.845818, 6.636713, 3.172406], [5.84171, 9.269458, 4.312641], [4.385248, 7.853612, 14.542273], [5.850486, 5.646564, 13.1508], [5.845527, 8.27664, 12.036851], [4.374348, 6.09353, 10.665735], [7.304327, 8.750321, 9.533545], [5.864809, 6.640926, 8.166132], [5.840027, 9.273911, 7.056749], [7.301675, 7.049143, 5.664452], [7.295527, 0.79471, 15.919226], [7.296022, 3.426883, 17.052575], [5.838812, 1.239914, 18.382441], [5.840771, 3.868539, 19.555841], [0.007747, 1.364258, 0.658716], [0.004414, 3.992176, 1.842361], [7.300082, 1.799094, 3.16795], [7.303611, 4.417486, 4.329618], [5.835929, 3.021946, 14.533158], [7.305665, 0.817513, 13.182317], [7.306456, 3.446745, 12.028609], [5.86989, 1.254029, 10.700562], [0.046167, 3.90929, 9.537252], [7.303084, 1.772157, 8.195765], [7.300417, 4.414266, 7.077518], [0.01553, 2.220498, 5.690232], [-0.00061, 5.635954, 15.902049], [0.009673, 8.26266, 17.056833], [7.298492, 6.074886, 18.374341], [7.300612, 8.703583, 19.562966], [1.465813, 6.199386, 0.660431], [1.467614, 8.827539, 1.840856], [0.011367, 6.636653, 3.170999], [0.009223, 9.269204, 4.313198], [7.300218, 7.847908, 14.542731], [0.021235, 5.646367, 13.152327], [0.01603, 8.275772, 12.03632], [7.307174, 6.109433, 10.670893], [1.476782, 8.759367, 9.540061], [-0.006106, 6.640467, 8.165987], [0.016771, 9.273609, 7.057472], [1.472082, 7.061169, 5.685373]]}, "relaxed_by_dft_angstrom": {"symbols": ["Au", "Au", "Au", "Au", "Au", "Au", "Au", "Au", "Au", "Au", "Au", "Au", "Nb", "Au", "Au", "Au", "Au", "Au", "Au", "Au", "Au", "Au", "Au", "Au", "Au", "Au", "Au", "Au", "Au", "Au", "Au", "Au", "Au", "Au", "Au", "Au", "Au", "Au", "Au", "Au", "Au", "Au", "Au", "Au", "Au", "Au", "Au", "Au", "Au", "Au", "Au", "Au", "Au", "Au", "Au", "Au", "Au", "Au", "Au", "Au", "Au", "Au", "Au", "Au", "Au", "Au", "Au", "Au", "Au", "Au", "Au", "Au", "Au", "Au", "Au", "Au", "Au", "Au", "Au", "Au", "Au", "Au", "Au", "Au", "Au", "Au", "Au", "Au", "Au", "Au", "Au", "Au", "Au", "Au", "Au", "Au"], "cell": [[8.748961, 0.0, 0.0], [0.0, 9.672341, 0.0], [-1.45816, 0.322411, 20.203903]], "positions": [[1.461588, 0.800294, 15.901635], [1.464199, 3.429345, 17.055452], [0.008956, 1.241384, 18.376204], [0.008155, 3.868773, 19.571874], [2.923664, 1.366067, 0.658285], [2.927937, 3.997075, 1.849075], [1.463664, 1.808193, 3.164909], [1.465108, 4.442554, 4.316852], [0.013331, 3.030363, 14.531991], [1.470555, 0.83371, 13.153895], [1.488798, 3.473469, 11.980781], [-0.004388, 1.275268, 10.692129], [2.930888, 3.932291, 9.510786], [1.490739, 1.781077, 8.215161], [1.487046, 4.391057, 7.083468], [2.927301, 2.193241, 5.644212], [2.923594, 5.638383, 15.920644], [2.926641, 8.270772, 17.054086], [1.464873, 6.074081, 18.380753], [1.466325, 8.706402, 19.558799], [4.381783, 6.203333, 0.657829], [4.382205, 8.832198, 1.840757], [2.926281, 6.644854, 3.160788], [2.92569, 9.264453, 4.320341], [1.470983, 7.855335, 14.542131], [2.930944, 5.66615, 13.193559], [2.928732, 8.302144, 12.030559], [1.491223, 6.097068, 10.677077], [4.382739, 8.75582, 9.54907], [2.929392, 6.560934, 8.212355], [2.928352, 9.224662, 7.07815], [4.384178, 7.045646, 5.685006], [4.386929, 0.801644, 15.902735], [4.378376, 3.43174, 17.048175], [2.924828, 1.240227, 18.37575], [2.924244, 3.866268, 19.566957], [5.841582, 1.365715, 0.65923], [5.842931, 3.993362, 1.845013], [4.387629, 1.806171, 3.16615], [4.386752, 4.441359, 4.323772], [2.920511, 3.006846, 14.535913], [4.388229, 0.832255, 13.156003], [4.361768, 3.475367, 11.992499], [2.930703, 1.333781, 10.676384], [5.81625, 3.921617, 9.537219], [4.364326, 1.783575, 8.211648], [4.384892, 4.394459, 7.092483], [5.841374, 2.20597, 5.689512], [5.837127, 5.636298, 15.905129], [5.839872, 8.262625, 17.051412], [4.382137, 6.078687, 18.387763], [4.385846, 8.706163, 19.566529], [7.301929, 6.195907, 0.666187], [7.298172, 8.826323, 1.849204], [5.841641, 6.640703, 3.170153], [5.838373, 9.268597, 4.319404], [4.383406, 7.855962, 14.536895], [5.846733, 5.65815, 13.157046], [5.848132, 8.294136, 12.035829], [4.372158, 6.099772, 10.675822], [7.304069, 8.75773, 9.537686], [5.863702, 6.621241, 8.175415], [5.838286, 9.249603, 7.067034], [7.302898, 7.04083, 5.669506], [7.29735, 0.80176, 15.910637], [7.298609, 3.427655, 17.060165], [5.836882, 1.241521, 18.376638], [5.83752, 3.867599, 19.557424], [0.007789, 1.361063, 0.655411], [0.005875, 3.989251, 1.840212], [7.301068, 1.796149, 3.165498], [7.301634, 4.417378, 4.318219], [5.835497, 3.028462, 14.533872], [7.304436, 0.837973, 13.169944], [7.304446, 3.466075, 12.023128], [5.861249, 1.276294, 10.692818], [0.043503, 3.920813, 9.522883], [7.300977, 1.761234, 8.191881], [7.306081, 4.396036, 7.063823], [0.016792, 2.205162, 5.688959], [0.003753, 5.636607, 15.905719], [0.008254, 8.26508, 17.056112], [7.296343, 6.075625, 18.376476], [7.295818, 8.706167, 19.565073], [1.465513, 6.20304, 0.653104], [1.469093, 8.830654, 1.842174], [0.010222, 6.640707, 3.169723], [0.013356, 9.268044, 4.317406], [7.303179, 7.860023, 14.539099], [0.016531, 5.659445, 13.156239], [0.013681, 8.294996, 12.033483], [7.307365, 6.122882, 10.674415], [1.475716, 8.753769, 9.545963], [-0.001446, 6.61978, 8.172486], [0.017025, 9.250036, 7.064677], [1.474901, 7.044839, 5.683323]]}}, {"cell": "Σ11(113) tilt boundary with one Nb", "site": "in place of one Au, 0.0 Å from site 3, with like sites only 2.92 Å apart, 12 neighbours at 2.88–2.95 Å and the next at 4.15, +0.6 µB", "energy_from_the_grain_eV": 0.025, "dft_version": "0.2.0", "k_mesh": [4, 4, 2], "energy_eV": -1255095.0175783313, "stress_GPa": [[1.5424, 0.02, 0.0002], [0.02, 1.0065, -0.0737], [0.0002, -0.0737, 0.0859]], "total_site_moment_bohr_magnetons": 0.8, "start_made_by": "relaxation in the learned potential PET-OMat", "start_angstrom": {"symbols": ["Au", "Au", "Au", "Au", "Au", "Au", "Au", "Au", "Au", "Au", "Au", "Au", "Au", "Au", "Au", "Au", "Au", "Au", "Au", "Au", "Au", "Au", "Au", "Au", "Au", "Au", "Au", "Au", "Au", "Au", "Au", "Nb", "Au", "Au", "Au", "Au", "Au", "Au", "Au", "Au", "Au", "Au", "Au", "Au", "Au", "Au", "Au", "Au", "Au", "Au", "Au", "Au", "Au", "Au", "Au", "Au", "Au", "Au", "Au", "Au", "Au", "Au", "Au", "Au", "Au", "Au", "Au", "Au", "Au", "Au", "Au", "Au", "Au", "Au", "Au", "Au", "Au", "Au", "Au", "Au", "Au", "Au", "Au", "Au", "Au", "Au", "Au", "Au", "Au", "Au", "Au", "Au", "Au", "Au", "Au", "Au"], "cell": [[8.748961, 0.0, 0.0], [0.0, 9.672341, 0.0], [-1.45816, 0.322411, 20.203903]], "positions": [[1.469279, 0.819488, 15.909766], [1.465411, 3.446515, 17.055493], [0.011004, 1.24707, 18.377181], [0.010713, 3.870205, 19.561683], [2.923386, 1.365308, 0.657325], [2.928798, 3.985136, 1.847445], [1.474738, 1.768274, 3.163151], [1.457756, 4.373682, 4.312158], [0.008398, 3.036708, 14.545335], [1.469054, 0.844741, 13.165011], [1.47174, 3.478633, 12.035737], [0.010924, 1.297536, 10.687627], [2.926492, 3.935332, 9.531246], [1.469597, 1.741234, 8.195228], [1.446324, 4.355352, 7.065794], [2.927638, 2.195609, 5.680005], [2.917088, 5.65914, 15.904958], [2.927704, 8.281932, 17.054272], [1.469107, 6.08461, 18.385307], [1.46897, 8.707199, 19.560658], [4.38659, 6.19427, 0.66703], [4.387431, 8.831841, 1.814793], [2.940831, 6.620921, 3.205736], [2.957146, 9.229388, 4.322483], [1.468992, 7.873678, 14.53985], [2.933891, 5.683235, 13.157206], [2.925785, 8.318182, 12.033975], [1.471747, 6.143919, 10.681799], [4.384116, 8.780733, 9.563387], [2.934833, 6.593473, 8.152729], [2.945172, 9.210132, 7.056034], [4.384954, 7.087583, 5.680981], [4.383519, 0.820568, 15.905238], [4.380529, 3.446793, 17.051278], [2.928719, 1.250022, 18.380231], [2.9273, 3.871184, 19.563441], [5.846988, 1.364739, 0.657218], [5.845205, 3.984877, 1.847875], [4.386023, 1.80339, 3.167896], [4.389547, 4.462713, 4.334316], [2.92386, 3.041911, 14.540873], [4.386465, 0.850562, 13.158445], [4.387219, 3.481242, 12.030665], [2.92359, 1.311656, 10.685878], [5.843204, 3.935672, 9.53044], [4.381583, 1.778306, 8.186438], [4.380235, 4.441972, 7.037606], [5.836392, 2.198184, 5.678496], [5.831353, 5.655904, 15.900375], [5.842413, 8.278153, 17.055403], [4.383688, 6.084202, 18.379603], [4.391094, 8.706007, 19.561265], [7.299994, 6.196119, 0.66605], [7.302365, 8.809394, 1.848082], [5.835535, 6.621784, 3.206309], [5.823857, 9.230976, 4.320575], [4.385412, 7.87908, 14.538859], [5.848724, 5.68331, 13.153539], [5.84714, 8.317414, 12.033832], [4.386216, 6.140952, 10.676771], [7.298423, 8.759911, 9.530061], [5.830144, 6.595027, 8.15154], [5.811964, 9.211334, 7.054001], [7.261344, 7.012883, 5.67968], [7.299905, 0.815713, 15.907212], [7.295603, 3.444475, 17.051289], [5.844961, 1.246281, 18.376062], [5.841578, 3.869215, 19.560313], [0.01095, 1.351922, 0.656823], [0.01167, 3.980622, 1.828962], [7.299527, 1.768608, 3.162395], [7.323723, 4.375112, 4.31278], [5.84046, 3.040462, 14.53883], [7.303065, 0.843735, 13.16362], [7.302962, 3.478352, 12.034785], [5.847185, 1.311359, 10.684679], [0.010513, 3.931934, 9.553971], [7.294294, 1.741235, 8.194223], [7.313333, 4.355994, 7.06626], [0.007694, 2.156994, 5.681562], [0.004529, 5.654875, 15.912262], [0.011685, 8.278573, 17.054574], [7.297792, 6.080172, 18.377974], [7.304745, 8.70148, 19.564194], [1.470959, 6.196749, 0.665932], [1.473613, 8.8097, 1.849245], [0.014339, 6.605372, 3.184829], [0.015337, 9.232693, 4.314236], [7.300745, 7.870437, 14.541661], [0.015943, 5.676555, 13.164271], [0.012071, 8.311621, 12.033308], [7.302521, 6.14481, 10.679173], [1.468822, 8.759476, 9.531308], [0.008687, 6.579248, 8.173241], [0.003899, 9.213968, 7.061692], [1.507527, 7.01056, 5.680711]]}, "relaxed_by_dft_angstrom": {"symbols": ["Au", "Au", "Au", "Au", "Au", "Au", "Au", "Au", "Au", "Au", "Au", "Au", "Au", "Au", "Au", "Au", "Au", "Au", "Au", "Au", "Au", "Au", "Au", "Au", "Au", "Au", "Au", "Au", "Au", "Au", "Au", "Nb", "Au", "Au", "Au", "Au", "Au", "Au", "Au", "Au", "Au", "Au", "Au", "Au", "Au", "Au", "Au", "Au", "Au", "Au", "Au", "Au", "Au", "Au", "Au", "Au", "Au", "Au", "Au", "Au", "Au", "Au", "Au", "Au", "Au", "Au", "Au", "Au", "Au", "Au", "Au", "Au", "Au", "Au", "Au", "Au", "Au", "Au", "Au", "Au", "Au", "Au", "Au", "Au", "Au", "Au", "Au", "Au", "Au", "Au", "Au", "Au", "Au", "Au", "Au", "Au"], "cell": [[8.748961, 0.0, 0.0], [0.0, 9.672341, 0.0], [-1.45816, 0.322411, 20.203903]], "positions": [[1.468601, 0.821343, 15.909768], [1.465606, 3.4435, 17.058552], [0.007624, 1.245046, 18.385194], [0.009044, 3.873614, 19.564766], [2.924498, 1.363258, 0.661526], [2.929459, 3.981216, 1.845977], [1.473913, 1.78103, 3.169363], [1.463342, 4.400279, 4.313766], [0.009712, 3.03911, 14.545724], [1.463646, 0.840722, 13.160432], [1.466141, 3.477573, 12.033826], [0.011238, 1.300559, 10.678863], [2.925228, 3.929241, 9.532511], [1.473747, 1.749211, 8.187113], [1.449117, 4.374812, 7.064402], [2.929, 2.191988, 5.678735], [2.923776, 5.651846, 15.909577], [2.927327, 8.278875, 17.052916], [1.468691, 6.085252, 18.383186], [1.468616, 8.706474, 19.564466], [4.390697, 6.184006, 0.655834], [4.386508, 8.824484, 1.817342], [2.950115, 6.624303, 3.185212], [2.95305, 9.221205, 4.325068], [1.467832, 7.879702, 14.541085], [2.925576, 5.680355, 13.162239], [2.924754, 8.314831, 12.032414], [1.472087, 6.145068, 10.685212], [4.382973, 8.776775, 9.561507], [2.936576, 6.596137, 8.164498], [2.951013, 9.201322, 7.052423], [4.382385, 7.022528, 5.679533], [4.385244, 0.820609, 15.907121], [4.385736, 3.440508, 17.057527], [2.924553, 1.245421, 18.378558], [2.926876, 3.864772, 19.559881], [5.847347, 1.360921, 0.654881], [5.848135, 3.97813, 1.844158], [4.38735, 1.793832, 3.170397], [4.394308, 4.442931, 4.328261], [2.924762, 3.035495, 14.5401], [4.384681, 0.842903, 13.16001], [4.385551, 3.476287, 12.035315], [2.922219, 1.310015, 10.690021], [5.841655, 3.929962, 9.532149], [4.383289, 1.768884, 8.185277], [4.378606, 4.423735, 7.042424], [5.842275, 2.193569, 5.680629], [5.834072, 5.652355, 15.900478], [5.840827, 8.281479, 17.053244], [4.387363, 6.082882, 18.377397], [4.386691, 8.707702, 19.561673], [7.299249, 6.201796, 0.659297], [7.303921, 8.818895, 1.846349], [5.833613, 6.622519, 3.191657], [5.819561, 9.21884, 4.322721], [4.382741, 7.8751, 14.538501], [5.849238, 5.681096, 13.154332], [5.842936, 8.315003, 12.030586], [4.381612, 6.132762, 10.686144], [7.299495, 8.76673, 9.529343], [5.820823, 6.597582, 8.170862], [5.815778, 9.203175, 7.049618], [7.265644, 7.018072, 5.687535], [7.300077, 0.818471, 15.905784], [7.299128, 3.443039, 17.054069], [5.847282, 1.245174, 18.380629], [5.845916, 3.870906, 19.563264], [0.01161, 1.358517, 0.666256], [0.012636, 3.993834, 1.83432], [7.296264, 1.778847, 3.17102], [7.323782, 4.397894, 4.315111], [5.842954, 3.038656, 14.538003], [7.302885, 0.84156, 13.156763], [7.30453, 3.476166, 12.031718], [5.845605, 1.30981, 10.684418], [0.009696, 3.939647, 9.546653], [7.296289, 1.749196, 8.188133], [7.30939, 4.376004, 7.065709], [0.011214, 2.172682, 5.68154], [0.012044, 5.654421, 15.91364], [0.010792, 8.281693, 17.052553], [7.298083, 6.082102, 18.36822], [7.303285, 8.69813, 19.563417], [1.475474, 6.200496, 0.659258], [1.470297, 8.817456, 1.849316], [0.012289, 6.622362, 3.172655], [0.010441, 9.247009, 4.314779], [7.30025, 7.875524, 14.542913], [0.012266, 5.674405, 13.168066], [0.008501, 8.305397, 12.032718], [7.296681, 6.144769, 10.683891], [1.467529, 8.766585, 9.53189], [0.008103, 6.592922, 8.184837], [0.011267, 9.2247, 7.059958], [1.501686, 7.0176, 5.675064]]}}, {"cell": "clean Σ5(100) twist boundary", "k_mesh": [4, 4, 2], "energy_eV": -1316346.947718376, "stress_GPa": [[1.8846, -0.038, -0.0541], [-0.038, 1.7833, 0.018], [-0.0541, 0.018, 0.1908]], "total_site_moment_bohr_magnetons": 0.0, "start_made_by": "relaxation in the learned potential PET-OMat", "start_angstrom": {"symbols": ["Au", "Au", "Au", "Au", "Au", "Au", "Au", "Au", "Au", "Au", "Au", "Au", "Au", "Au", "Au", "Au", "Au", "Au", "Au", "Au", "Au", "Au", "Au", "Au", "Au", "Au", "Au", "Au", "Au", "Au", "Au", "Au", "Au", "Au", "Au", "Au", "Au", "Au", "Au", "Au", "Au", "Au", "Au", "Au", "Au", "Au", "Au", "Au", "Au", "Au", "Au", "Au", "Au", "Au", "Au", "Au", "Au", "Au", "Au", "Au", "Au", "Au", "Au", "Au", "Au", "Au", "Au", "Au", "Au", "Au", "Au", "Au", "Au", "Au", "Au", "Au", "Au", "Au", "Au", "Au", "Au", "Au", "Au", "Au", "Au", "Au", "Au", "Au", "Au", "Au", "Au", "Au", "Au", "Au", "Au", "Au", "Au", "Au", "Au", "Au"], "cell": [[8.748961, -2.91632, 0.0], [2.91632, 8.748961, 0.0], [1.749792, -0.583264, 21.268301]], "positions": [[10.52832, 2.248546, 17.20622], [4.685574, 2.324675, 16.860195], [4.673985, 5.31329, 17.206249], [7.675675, 2.337467, 17.205697], [10.43812, -0.601266, 17.205359], [11.928068, 3.802462, 19.191777], [6.127068, 3.735578, 19.197805], [9.05504, 0.870618, 19.289798], [3.24663, 0.924336, 19.188972], [3.276237, 3.7679, 19.193999], [0.018773, 0.001207, 0.010574], [10.527249, -0.582976, 21.277035], [10.520151, 2.338549, 21.267928], [2.93247, 2.913242, 0.02152], [2.925372, 5.834768, 0.012413], [1.524553, 1.449329, 2.097671], [10.176384, 1.483891, 2.09545], [10.205991, 4.327455, 2.100476], [4.397581, 4.381173, 1.99965], [7.325553, 1.516214, 2.091643], [2.9243, 3.003246, 4.083229], [3.014501, 5.853057, 4.08409], [5.776946, 2.914324, 4.083752], [8.778636, -0.061499, 4.0832], [8.767047, 2.927117, 4.429254], [2.695462, 1.97962, 14.71824], [10.855504, 3.252784, 14.71735], [4.333188, 4.31359, 14.71738], [6.668658, 2.67314, 14.717902], [9.053063, 0.868845, 15.063404], [4.685056, 2.32728, 12.633801], [4.145741, 6.396571, 12.731822], [9.364015, -1.114792, 12.734627], [8.74641, 2.862464, 12.725794], [11.046468, 1.177823, 12.729601], [9.642631, -3.206745, 10.644724], [9.058894, 0.871101, 10.633778], [2.635133, 2.047729, 10.646564], [10.817488, 3.204062, 10.642885], [4.393726, 4.380691, 10.655671], [8.767564, 2.924512, 8.655648], [2.406153, 4.073968, 8.559848], [4.706211, 2.389328, 8.563655], [4.088606, 6.366584, 8.554822], [9.30688, -1.14478, 8.557627], [10.757159, 3.272172, 6.571209], [4.399557, 4.382946, 6.226045], [6.783963, 2.578652, 6.571547], [9.119432, 0.938202, 6.572069], [2.597117, 1.999008, 6.572098], [4.695679, -0.667775, 17.20622], [10.518215, 5.240995, 16.860195], [7.590305, -0.519351, 17.206249], [1.843034, -0.578853, 17.205697], [7.521799, 5.231375, 17.205359], [6.095427, 0.886142, 19.191777], [9.043388, -2.097063, 19.197805], [6.138719, 6.703259, 19.289798], [9.079271, 3.840657, 19.188972], [9.108878, 6.684221, 19.193999], [5.851414, 2.917528, 0.010574], [7.610928, 5.249665, 21.277035], [4.68751, -0.577771, 21.267928], [8.765111, 5.829563, 0.02152], [5.841692, 0.002127, 0.012413], [7.357194, 4.36565, 2.097671], [4.343743, -1.432429, 2.09545], [4.37335, 1.411135, 2.100476], [7.313901, -1.451468, 1.99965], [4.409232, 7.348855, 2.091643], [8.756941, 5.919566, 4.083229], [5.930821, 0.020416, 4.08409], [11.609587, 5.830644, 4.083752], [5.862316, 5.771142, 4.0832], [2.934406, 0.010796, 4.429254], [8.528103, 4.89594, 14.71824], [5.022863, 0.336463, 14.71735], [7.249509, -1.519051, 14.71738], [9.584978, -3.159501, 14.717902], [6.136743, 6.701486, 15.063404], [10.517697, 5.2436, 12.633801], [7.062061, 0.56393, 12.731822], [6.447695, 4.717849, 12.734627], [2.913769, -0.053857, 12.725794], [5.213827, -1.738497, 12.729601], [6.72631, 2.625896, 10.644724], [6.142574, 6.703742, 10.633778], [8.467774, 4.96405, 10.646564], [4.984847, 0.287742, 10.642885], [7.310047, -1.45195, 10.655671], [2.934923, 0.008191, 8.655648], [5.322473, -1.758673, 8.559848], [10.538852, 5.305648, 8.563655], [7.004926, 0.533943, 8.554822], [6.39056, 4.687861, 8.557627], [4.924518, 0.355851, 6.571209], [7.315878, -1.449695, 6.226045], [3.867642, 8.411293, 6.571547], [6.203112, 6.770843, 6.572069], [8.429758, 4.915328, 6.572098]]}, "relaxed_by_dft_angstrom": {"symbols": ["Au", "Au", "Au", "Au", "Au", "Au", "Au", "Au", "Au", "Au", "Au", "Au", "Au", "Au", "Au", "Au", "Au", "Au", "Au", "Au", "Au", "Au", "Au", "Au", "Au", "Au", "Au", "Au", "Au", "Au", "Au", "Au", "Au", "Au", "Au", "Au", "Au", "Au", "Au", "Au", "Au", "Au", "Au", "Au", "Au", "Au", "Au", "Au", "Au", "Au", "Au", "Au", "Au", "Au", "Au", "Au", "Au", "Au", "Au", "Au", "Au", "Au", "Au", "Au", "Au", "Au", "Au", "Au", "Au", "Au", "Au", "Au", "Au", "Au", "Au", "Au", "Au", "Au", "Au", "Au", "Au", "Au", "Au", "Au", "Au", "Au", "Au", "Au", "Au", "Au", "Au", "Au", "Au", "Au", "Au", "Au", "Au", "Au", "Au", "Au"], "cell": [[8.748961, -2.91632, 0.0], [2.91632, 8.748961, 0.0], [1.749792, -0.583264, 21.268301]], "positions": [[10.526207, 2.264002, 17.208182], [4.684093, 2.327112, 16.847706], [4.674184, 5.304876, 17.207951], [7.659124, 2.337966, 17.210229], [10.451172, -0.59909, 17.207412], [11.932421, 3.810074, 19.191038], [6.125629, 3.748337, 19.205041], [9.05925, 0.8701, 19.289341], [3.245659, 0.915497, 19.188831], [3.271506, 3.769402, 19.191925], [0.018774, 0.001207, 0.010574], [10.532606, -0.584734, 21.27878], [10.524332, 2.340078, 21.271041], [2.928289, 2.911713, 0.018408], [2.920015, 5.836526, 0.010669], [1.5202, 1.441717, 2.098411], [10.181115, 1.48239, 2.097524], [10.206961, 4.336295, 2.100617], [4.393371, 4.381691, 2.000107], [7.326992, 1.503454, 2.084407], [2.926414, 2.98779, 4.081267], [3.001449, 5.850881, 4.082037], [5.793497, 2.913825, 4.07922], [8.778437, -0.053084, 4.081498], [8.768527, 2.92468, 4.441743], [2.686326, 1.989192, 14.716188], [10.850295, 3.246172, 14.715649], [4.344153, 4.324686, 14.715418], [6.682198, 2.663608, 14.71337], [9.05571, 0.869907, 15.075893], [4.681378, 2.329391, 12.634258], [4.146825, 6.405272, 12.732562], [9.359488, -1.122446, 12.734768], [8.755216, 2.871808, 12.718558], [11.051153, 1.176186, 12.731675], [9.642631, -3.206745, 10.644724], [9.061322, 0.867369, 10.63689], [2.629792, 2.049537, 10.64482], [10.822828, 3.202255, 10.644629], [4.391299, 4.384423, 10.652558], [8.771243, 2.922401, 8.655191], [2.401467, 4.075605, 8.557774], [4.697404, 2.379983, 8.570891], [4.093133, 6.374237, 8.554681], [9.305796, -1.153481, 8.556887], [10.766295, 3.262599, 6.573261], [4.396911, 4.381885, 6.213555], [6.770423, 2.588183, 6.576078], [9.108468, 0.927105, 6.574031], [2.602325, 2.005619, 6.5738], [4.693566, -0.652319, 17.208182], [10.516734, 5.243432, 16.847706], [7.590505, -0.527765, 17.207951], [1.826484, -0.578354, 17.210229], [7.534852, 5.233551, 17.207412], [6.09978, 0.893754, 19.191038], [9.041949, -2.084303, 19.205041], [6.142929, 6.702741, 19.289341], [9.0783, 3.831817, 19.188831], [9.104147, 6.685722, 19.191925], [5.851414, 2.917528, 0.010574], [7.616285, 5.247906, 21.27878], [4.691691, -0.576242, 21.271041], [8.760929, 5.828033, 0.018408], [5.836336, 0.003885, 0.010669], [7.352841, 4.358038, 2.098411], [4.348474, -1.433931, 2.097524], [4.374321, 1.419974, 2.100617], [7.309692, -1.450949, 2.000107], [4.410671, 7.336095, 2.084407], [8.759055, 5.90411, 4.081267], [5.917769, 0.018241, 4.082037], [11.626137, 5.830146, 4.07922], [5.862116, 5.779556, 4.081498], [2.935887, 0.008359, 4.441743], [8.518966, 4.905513, 14.716188], [5.017655, 0.329852, 14.715649], [7.260473, -1.507954, 14.715418], [9.598518, -3.169032, 14.71337], [6.139389, 6.702547, 15.075893], [10.514018, 5.245711, 12.634258], [7.063145, 0.572632, 12.732562], [6.443167, 4.710195, 12.734768], [2.922576, -0.044512, 12.718558], [5.218513, -1.740134, 12.731675], [6.72631, 2.625896, 10.644724], [6.145001, 6.700009, 10.63689], [8.462433, 4.965857, 10.64482], [4.990188, 0.285934, 10.644629], [7.307619, -1.448218, 10.652558], [2.938603, 0.00608, 8.655191], [5.317788, -1.757035, 8.557774], [10.530045, 5.296304, 8.570891], [7.009453, 0.541597, 8.554681], [6.389475, 4.67916, 8.556887], [4.933654, 0.346279, 6.573261], [7.313232, -1.450756, 6.213555], [3.854103, 8.420824, 6.576078], [6.192147, 6.759746, 6.574031], [8.434966, 4.92194, 6.5738]]}}, {"cell": "Σ5(100) twist boundary with one Nb", "site": "in place of one Au, 0.1 Å from site 4, with like sites only 2.85 Å apart, 12 neighbours at 2.83–2.99 Å and the next at 4.11", "energy_from_the_grain_eV": -0.208, "dft_version": "0.2.0", "k_mesh": [4, 4, 2], "energy_eV": -1307747.0932025632, "stress_GPa": [[1.7846, -0.0455, -0.0605], [-0.0455, 1.7226, 0.1395], [-0.0605, 0.1395, 0.2656]], "total_site_moment_bohr_magnetons": 0.0, "start_made_by": "relaxation in the learned potential PET-OMat", "start_angstrom": {"symbols": ["Au", "Au", "Au", "Au", "Au", "Au", "Au", "Au", "Au", "Au", "Au", "Au", "Au", "Au", "Au", "Au", "Au", "Au", "Au", "Au", "Au", "Au", "Au", "Au", "Au", "Au", "Au", "Au", "Au", "Au", "Au", "Nb", "Au", "Au", "Au", "Au", "Au", "Au", "Au", "Au", "Au", "Au", "Au", "Au", "Au", "Au", "Au", "Au", "Au", "Au", "Au", "Au", "Au", "Au", "Au", "Au", "Au", "Au", "Au", "Au", "Au", "Au", "Au", "Au", "Au", "Au", "Au", "Au", "Au", "Au", "Au", "Au", "Au", "Au", "Au", "Au", "Au", "Au", "Au", "Au", "Au", "Au", "Au", "Au", "Au", "Au", "Au", "Au", "Au", "Au", "Au", "Au", "Au", "Au", "Au", "Au", "Au", "Au", "Au", "Au"], "cell": [[8.748961, -2.91632, 0.0], [2.91632, 8.748961, 0.0], [1.749792, -0.583264, 21.268301]], "positions": [[10.544103, 2.225147, 17.201733], [4.683058, 2.304841, 16.856366], [4.688322, 5.244833, 17.233398], [7.673637, 2.291705, 17.211047], [10.451823, -0.652106, 17.198791], [11.935903, 3.76978, 19.198861], [6.141614, 3.704933, 19.21168], [9.068128, 0.839885, 19.29274], [3.251957, 0.870827, 19.181955], [3.271849, 3.723024, 19.197261], [0.02371, -0.025199, 0.017184], [10.539422, -0.611149, 21.278885], [10.530017, 2.315885, 21.279249], [2.937271, 2.881855, 0.017091], [2.925668, 5.809244, 0.010015], [1.525382, 1.42984, 2.102841], [10.186794, 1.465632, 2.097479], [10.210382, 4.323305, 2.105709], [4.39764, 4.372888, 2.00152], [7.33362, 1.494333, 2.092064], [2.93469, 2.979413, 4.083669], [2.998862, 5.841498, 4.083632], [5.79642, 2.918816, 4.08214], [8.788505, -0.056036, 4.093205], [8.761882, 2.933429, 4.447509], [2.710391, 2.041964, 14.704317], [10.821891, 3.282417, 14.711894], [4.323679, 4.40171, 14.68741], [6.666056, 2.72217, 14.740823], [9.047896, 0.864619, 15.086967], [4.705216, 2.321539, 12.643265], [4.115942, 6.467233, 12.75146], [9.361704, -1.033841, 12.765005], [8.699846, 2.901241, 12.726177], [11.069392, 1.26262, 12.726481], [9.655352, -3.185254, 10.690411], [9.066811, 0.909886, 10.645121], [2.63782, 2.081409, 10.670916], [10.868533, 3.251107, 10.663405], [4.388583, 4.438817, 10.705108], [8.780756, 2.947565, 8.662863], [2.399738, 4.101298, 8.574012], [4.693923, 2.404941, 8.585473], [4.089087, 6.381088, 8.498944], [9.322139, -1.128011, 8.581023], [10.750358, 3.295026, 6.564645], [4.394313, 4.390245, 6.214974], [6.758811, 2.598197, 6.587794], [9.105436, 0.949064, 6.581452], [2.609357, 2.032047, 6.589292], [4.689911, -0.71157, 17.192667], [10.504044, 5.227866, 16.852904], [7.598176, -0.570797, 17.225484], [1.81161, -0.627107, 17.215294], [7.53129, 5.18607, 17.199013], [6.103586, 0.853614, 19.190145], [9.050216, -2.120288, 19.21239], [6.150158, 6.668713, 19.287753], [9.091306, 3.797371, 19.188264], [9.104412, 6.64907, 19.196796], [5.862467, 2.897593, 0.016096], [7.624967, 5.225337, 21.281308], [4.696196, -0.600994, 21.271854], [8.769062, 5.805505, 0.025446], [5.843338, -0.019026, 0.013151], [7.359947, 4.352449, 2.109183], [4.354607, -1.441729, 2.10277], [4.382545, 1.409965, 2.099637], [7.3156, -1.456403, 2.007307], [4.415687, 7.323332, 2.085671], [8.76371, 5.910785, 4.090415], [5.921042, 0.024448, 4.090851], [11.62727, 5.821689, 4.077819], [5.862554, 5.785136, 4.08792], [2.936424, 0.017173, 4.448998], [8.49352, 4.961038, 14.696206], [5.021937, 0.349684, 14.735689], [7.255792, -1.49038, 14.721141], [9.609877, -3.151865, 14.698747], [6.049327, 6.714812, 15.017706], [10.534092, 5.250278, 12.650298], [7.056441, 0.607995, 12.740203], [6.40136, 4.794692, 12.74824], [2.925305, -0.044927, 12.739244], [5.269853, -1.694813, 12.699368], [6.722538, 2.659886, 10.639197], [6.100731, 6.72758, 10.668145], [8.4642, 4.988532, 10.653113], [4.994633, 0.311329, 10.628813], [7.32955, -1.427364, 10.653068], [2.930868, 0.023867, 8.667277], [5.306413, -1.741374, 8.574528], [10.534567, 5.323581, 8.571436], [7.016424, 0.550704, 8.554489], [6.385991, 4.701312, 8.575088], [4.933263, 0.35357, 6.582861], [7.31488, -1.437569, 6.218421], [3.851877, 8.466312, 6.580513], [6.188599, 6.780806, 6.576784], [8.414469, 4.940175, 6.583401]]}, "relaxed_by_dft_angstrom": {"symbols": ["Au", "Au", "Au", "Au", "Au", "Au", "Au", "Au", "Au", "Au", "Au", "Au", "Au", "Au", "Au", "Au", "Au", "Au", "Au", "Au", "Au", "Au", "Au", "Au", "Au", "Au", "Au", "Au", "Au", "Au", "Au", "Nb", "Au", "Au", "Au", "Au", "Au", "Au", "Au", "Au", "Au", "Au", "Au", "Au", "Au", "Au", "Au", "Au", "Au", "Au", "Au", "Au", "Au", "Au", "Au", "Au", "Au", "Au", "Au", "Au", "Au", "Au", "Au", "Au", "Au", "Au", "Au", "Au", "Au", "Au", "Au", "Au", "Au", "Au", "Au", "Au", "Au", "Au", "Au", "Au", "Au", "Au", "Au", "Au", "Au", "Au", "Au", "Au", "Au", "Au", "Au", "Au", "Au", "Au", "Au", "Au", "Au", "Au", "Au", "Au"], "cell": [[8.748961, -2.91632, 0.0], [2.91632, 8.748961, 0.0], [1.749792, -0.583264, 21.268301]], "positions": [[10.544103, 2.225147, 17.201733], [4.683058, 2.304841, 16.856366], [4.688322, 5.244833, 17.233398], [7.673637, 2.291705, 17.211047], [10.451823, -0.652106, 17.198791], [11.935903, 3.76978, 19.198861], [6.141614, 3.704933, 19.21168], [9.068128, 0.839885, 19.29274], [3.251957, 0.870827, 19.181955], [3.271849, 3.723024, 19.197261], [0.02371, -0.025199, 0.017184], [10.539422, -0.611149, 21.278885], [10.530017, 2.315885, 21.279249], [2.937271, 2.881855, 0.017091], [2.925668, 5.809244, 0.010015], [1.525382, 1.42984, 2.102841], [10.186794, 1.465632, 2.097479], [10.210382, 4.323305, 2.105709], [4.39764, 4.372888, 2.00152], [7.33362, 1.494333, 2.092064], [2.93469, 2.979413, 4.083669], [2.998862, 5.841498, 4.083632], [5.79642, 2.918816, 4.08214], [8.788505, -0.056036, 4.093205], [8.761882, 2.933429, 4.447509], [2.710391, 2.041964, 14.704317], [10.821891, 3.282417, 14.711894], [4.323679, 4.40171, 14.68741], [6.666056, 2.72217, 14.740823], [9.047896, 0.864619, 15.086967], [4.705216, 2.321539, 12.643265], [4.115942, 6.467233, 12.75146], [9.361704, -1.033841, 12.765005], [8.699846, 2.901241, 12.726177], [11.069392, 1.26262, 12.726481], [9.655352, -3.185254, 10.690411], [9.066811, 0.909886, 10.645121], [2.63782, 2.081409, 10.670916], [10.868533, 3.251107, 10.663405], [4.388583, 4.438817, 10.705108], [8.780756, 2.947565, 8.662863], [2.399738, 4.101298, 8.574012], [4.693923, 2.404941, 8.585473], [4.089087, 6.381088, 8.498944], [9.322139, -1.128011, 8.581023], [10.750358, 3.295026, 6.564645], [4.394313, 4.390245, 6.214974], [6.758811, 2.598197, 6.587794], [9.105436, 0.949064, 6.581452], [2.609357, 2.032047, 6.589292], [4.689911, -0.71157, 17.192667], [10.504044, 5.227866, 16.852904], [7.598176, -0.570797, 17.225484], [1.81161, -0.627107, 17.215294], [7.53129, 5.18607, 17.199013], [6.103586, 0.853614, 19.190145], [9.050216, -2.120288, 19.21239], [6.150158, 6.668713, 19.287753], [9.091306, 3.797371, 19.188264], [9.104412, 6.64907, 19.196796], [5.862467, 2.897593, 0.016096], [7.624967, 5.225337, 21.281308], [4.696196, -0.600994, 21.271854], [8.769062, 5.805505, 0.025446], [5.843338, -0.019026, 0.013151], [7.359947, 4.352449, 2.109183], [4.354607, -1.441729, 2.10277], [4.382545, 1.409965, 2.099637], [7.3156, -1.456403, 2.007307], [4.415687, 7.323332, 2.085671], [8.76371, 5.910785, 4.090415], [5.921042, 0.024448, 4.090851], [11.62727, 5.821689, 4.077819], [5.862554, 5.785136, 4.08792], [2.936424, 0.017173, 4.448998], [8.49352, 4.961038, 14.696206], [5.021937, 0.349684, 14.735689], [7.255792, -1.49038, 14.721141], [9.609877, -3.151865, 14.698747], [6.049327, 6.714812, 15.017706], [10.534092, 5.250278, 12.650298], [7.056441, 0.607995, 12.740203], [6.40136, 4.794692, 12.74824], [2.925305, -0.044927, 12.739244], [5.269853, -1.694813, 12.699368], [6.722538, 2.659886, 10.639197], [6.100731, 6.72758, 10.668145], [8.4642, 4.988532, 10.653113], [4.994633, 0.311329, 10.628813], [7.32955, -1.427364, 10.653068], [2.930868, 0.023867, 8.667277], [5.306413, -1.741374, 8.574528], [10.534567, 5.323581, 8.571436], [7.016424, 0.550704, 8.554489], [6.385991, 4.701312, 8.575088], [4.933263, 0.35357, 6.582861], [7.31488, -1.437569, 6.218421], [3.851877, 8.466312, 6.580513], [6.188599, 6.780806, 6.576784], [8.414469, 4.940175, 6.583401]]}}, {"cell": "Σ5(100) twist boundary with one Nb", "site": "in place of one Au, 0.1 Å from site 5, 12 neighbours at 2.85–2.90 Å and the next at 4.14", "energy_from_the_grain_eV": -0.056, "dft_version": "0.2.0", "k_mesh": [4, 4, 2], "energy_eV": -1307746.9415851277, "stress_GPa": [[1.8084, -0.0208, -0.0428], [-0.0208, 1.7435, -0.0078], [-0.0428, -0.0078, 0.1447]], "total_site_moment_bohr_magnetons": 0.0, "start_made_by": "relaxation in the learned potential PET-OMat", "start_angstrom": {"symbols": ["Au", "Au", "Au", "Au", "Au", "Au", "Au", "Au", "Au", "Au", "Au", "Au", "Au", "Au", "Au", "Au", "Au", "Au", "Au", "Au", "Au", "Au", "Au", "Au", "Au", "Au", "Au", "Au", "Au", "Au", "Au", "Au", "Au", "Au", "Au", "Au", "Au", "Au", "Au", "Au", "Au", "Au", "Au", "Au", "Au", "Au", "Au", "Au", "Au", "Au", "Au", "Au", "Au", "Au", "Au", "Au", "Au", "Au", "Au", "Au", "Au", "Au", "Au", "Au", "Au", "Au", "Au", "Au", "Au", "Au", "Au", "Au", "Au", "Au", "Au", "Au", "Au", "Au", "Au", "Au", "Nb", "Au", "Au", "Au", "Au", "Au", "Au", "Au", "Au", "Au", "Au", "Au", "Au", "Au", "Au", "Au", "Au", "Au", "Au", "Au"], "cell": [[8.748961, -2.91632, 0.0], [2.91632, 8.748961, 0.0], [1.749792, -0.583264, 21.268301]], "positions": [[10.543477, 2.239236, 17.210637], [4.679104, 2.325839, 16.838005], [4.688475, 5.28639, 17.218425], [7.660616, 2.328303, 17.210559], [10.463861, -0.616847, 17.216235], [11.946852, 3.792297, 19.193836], [6.138923, 3.728654, 19.218524], [9.072583, 0.861122, 19.302658], [3.263092, 0.902339, 19.195828], [3.288321, 3.752071, 19.201738], [0.034118, -0.011719, 0.018748], [10.548385, -0.599394, 21.280119], [10.54295, 2.326691, 21.279069], [2.944543, 2.896609, 0.036633], [2.938512, 5.820588, 0.013818], [1.536033, 1.427572, 2.103935], [10.195456, 1.468879, 2.105617], [10.228783, 4.321577, 2.097542], [4.41419, 4.370433, 2.009399], [7.344914, 1.482856, 2.089641], [2.946222, 2.975236, 4.081908], [3.017657, 5.840778, 4.08351], [5.808037, 2.88854, 4.083734], [8.801141, -0.06514, 4.096209], [8.774089, 2.91498, 4.450255], [2.658229, 2.012545, 14.704349], [10.819173, 3.26998, 14.706428], [4.317988, 4.357093, 14.711307], [6.674413, 2.685847, 14.716073], [9.046013, 0.874412, 15.088645], [4.665964, 2.353422, 12.635378], [4.070161, 6.477667, 12.726335], [9.293917, -1.158826, 12.72796], [8.777747, 2.95165, 12.703825], [11.019009, 1.14822, 12.735799], [9.598433, -3.188939, 10.664915], [9.04378, 0.890867, 10.648757], [2.611951, 2.058792, 10.65086], [10.800649, 3.263678, 10.667955], [4.357949, 4.414952, 10.65763], [8.771823, 2.948354, 8.66443], [2.386425, 4.096369, 8.566441], [4.684133, 2.40414, 8.581215], [4.077633, 6.397097, 8.561877], [9.307896, -1.129086, 8.571258], [10.764273, 3.258638, 6.567], [4.389078, 4.382576, 6.218528], [6.759838, 2.625903, 6.594933], [9.084574, 0.938909, 6.587137], [2.592357, 2.017918, 6.57824], [4.712523, -0.660046, 17.203539], [10.515341, 5.23817, 16.890752], [7.606191, -0.530819, 17.225697], [1.843727, -0.591723, 17.216638], [7.534427, 5.221222, 17.222225], [6.10731, 0.881984, 19.200692], [9.058449, -2.099699, 19.210447], [6.157437, 6.693811, 19.302479], [9.091163, 3.812522, 19.188707], [9.114118, 6.672821, 19.193816], [5.867635, 2.901715, 0.01713], [7.635584, 5.230362, 21.286034], [4.709701, -0.592002, 21.276171], [8.775466, 5.811939, 0.018173], [5.850554, -0.015189, 0.016447], [7.370573, 4.336675, 2.105374], [4.364289, -1.456456, 2.103267], [4.393644, 1.399799, 2.106776], [7.327242, -1.462532, 2.003864], [4.433821, 7.318866, 2.091749], [8.783, 5.879256, 4.078146], [5.933448, -0.007775, 4.086188], [11.642399, 5.818222, 4.076102], [5.885414, 5.755193, 4.100041], [2.952597, -0.000667, 4.439739], [8.495337, 4.931178, 14.699485], [4.99088, 0.340607, 14.708456], [7.231625, -1.486336, 14.710455], [9.571278, -3.145797, 14.715061], [6.125259, 6.710068, 15.08569], [10.490903, 5.272753, 12.672467], [7.055826, 0.651021, 12.740299], [6.365884, 4.74451, 12.739978], [2.954379, -0.033544, 12.722448], [5.254191, -1.759252, 12.714343], [6.715194, 2.667786, 10.648161], [6.127737, 6.726497, 10.645353], [8.481779, 4.997732, 10.661494], [4.990439, 0.308907, 10.647048], [7.300946, -1.453359, 10.672731], [2.937634, 0.024524, 8.656993], [5.310453, -1.728113, 8.565105], [10.528602, 5.341723, 8.493562], [7.002518, 0.567111, 8.564765], [6.380571, 4.708773, 8.573802], [4.942015, 0.379768, 6.568735], [7.315075, -1.445787, 6.211575], [3.874687, 8.426726, 6.568814], [6.198573, 6.775119, 6.58049], [8.418756, 4.933473, 6.577012]]}, "relaxed_by_dft_angstrom": {"symbols": ["Au", "Au", "Au", "Au", "Au", "Au", "Au", "Au", "Au", "Au", "Au", "Au", "Au", "Au", "Au", "Au", "Au", "Au", "Au", "Au", "Au", "Au", "Au", "Au", "Au", "Au", "Au", "Au", "Au", "Au", "Au", "Au", "Au", "Au", "Au", "Au", "Au", "Au", "Au", "Au", "Au", "Au", "Au", "Au", "Au", "Au", "Au", "Au", "Au", "Au", "Au", "Au", "Au", "Au", "Au", "Au", "Au", "Au", "Au", "Au", "Au", "Au", "Au", "Au", "Au", "Au", "Au", "Au", "Au", "Au", "Au", "Au", "Au", "Au", "Au", "Au", "Au", "Au", "Au", "Au", "Nb", "Au", "Au", "Au", "Au", "Au", "Au", "Au", "Au", "Au", "Au", "Au", "Au", "Au", "Au", "Au", "Au", "Au", "Au", "Au"], "cell": [[8.748961, -2.91632, 0.0], [2.91632, 8.748961, 0.0], [1.749792, -0.583264, 21.268301]], "positions": [[10.542154, 2.244361, 17.20837], [4.684155, 2.324352, 16.827655], [4.688535, 5.284662, 17.215961], [7.657008, 2.328196, 17.208779], [10.46801, -0.613534, 17.2105], [11.951456, 3.791812, 19.192416], [6.141031, 3.727805, 19.218546], [9.072075, 0.860081, 19.299227], [3.259861, 0.908719, 19.197941], [3.28928, 3.75575, 19.203232], [0.033824, -0.012794, 0.019705], [10.544493, -0.596972, 21.282312], [10.540042, 2.328066, 21.27378], [2.943713, 2.896841, 0.0325], [2.943153, 5.820722, 0.016636], [1.530374, 1.426431, 2.107409], [10.193218, 1.467097, 2.099166], [10.225148, 4.320135, 2.091555], [4.412793, 4.366444, 2.008469], [7.345903, 1.487006, 2.095194], [2.939097, 2.973327, 4.079992], [3.006293, 5.834021, 4.08129], [5.803522, 2.889531, 4.08557], [8.801451, -0.066818, 4.099944], [8.773171, 2.914173, 4.45476], [2.662123, 2.01257, 14.696756], [10.820252, 3.271253, 14.708205], [4.324831, 4.354925, 14.705816], [6.678469, 2.68428, 14.708759], [9.045669, 0.876705, 15.092086], [4.668574, 2.352659, 12.631123], [4.076718, 6.457967, 12.725656], [9.309989, -1.146432, 12.733814], [8.764878, 2.942221, 12.705755], [11.021632, 1.16225, 12.730023], [9.600018, -3.191494, 10.675442], [9.047019, 0.891529, 10.640334], [2.610412, 2.06357, 10.648939], [10.797446, 3.263026, 10.674643], [4.367887, 4.413682, 10.655012], [8.766585, 2.95359, 8.663862], [2.387992, 4.099268, 8.565027], [4.685218, 2.405729, 8.572798], [4.080138, 6.394251, 8.562027], [9.302408, -1.130839, 8.564214], [10.764329, 3.27092, 6.569335], [4.384946, 4.385081, 6.213585], [6.76372, 2.624684, 6.591692], [9.091755, 0.941584, 6.589696], [2.59673, 2.014484, 6.578073], [4.711802, -0.65314, 17.202533], [10.512073, 5.240293, 16.895085], [7.605636, -0.532441, 17.225554], [1.844265, -0.58797, 17.21488], [7.534293, 5.222326, 17.217572], [6.10562, 0.879707, 19.204079], [9.058389, -2.097599, 19.208368], [6.158082, 6.693972, 19.302317], [9.090621, 3.813476, 19.187355], [9.108395, 6.675561, 19.198752], [5.866884, 2.897572, 0.016721], [7.635153, 5.229053, 21.287257], [4.701117, -0.590387, 21.281563], [8.778129, 5.81319, 0.012098], [5.848954, -0.014201, 0.017793], [7.368616, 4.338282, 2.101584], [4.363904, -1.456827, 2.097607], [4.389296, 1.399413, 2.107674], [7.327194, -1.462998, 2.003209], [4.431051, 7.319124, 2.101528], [8.777008, 5.880159, 4.072853], [5.934976, -0.007028, 4.082684], [11.632565, 5.812792, 4.081817], [5.879837, 5.755275, 4.097523], [2.952951, -0.002034, 4.438923], [8.506226, 4.931014, 14.701854], [4.992797, 0.338913, 14.701628], [7.238395, -1.492481, 14.713726], [9.569613, -3.15393, 14.716351], [6.124339, 6.71284, 15.090153], [10.498492, 5.272927, 12.687194], [7.057633, 0.63337, 12.732477], [6.385562, 4.747638, 12.737533], [2.939255, -0.037995, 12.721079], [5.250897, -1.74537, 12.717794], [6.715561, 2.659391, 10.647495], [6.131201, 6.724115, 10.64168], [8.486811, 5.004486, 10.672873], [4.981065, 0.306357, 10.644806], [7.308438, -1.454778, 10.680816], [2.930799, 0.024886, 8.660182], [5.31227, -1.728182, 8.561958], [10.529279, 5.331037, 8.522385], [7.002118, 0.567737, 8.569254], [6.383527, 4.708136, 8.572275], [4.946438, 0.377784, 6.569447], [7.315608, -1.446608, 6.216519], [3.872304, 8.430539, 6.572624], [6.19505, 6.776725, 6.579566], [8.420355, 4.940807, 6.575794]]}}, {"cell": "Σ5(100) twist boundary with one Nb", "site": "in place of one Au, 0.0 Å from site 1, with like sites only 2.70 Å apart, 10 neighbours at 2.64–2.92 Å and the next at 3.67", "energy_from_the_grain_eV": 0.062, "dft_version": "0.2.0", "k_mesh": [4, 4, 2], "energy_eV": -1307746.8231961736, "stress_GPa": [[1.7475, -0.0294, 0.0268], [-0.0294, 1.7242, 0.0143], [0.0268, 0.0143, 0.2438]], "total_site_moment_bohr_magnetons": 0.0, "start_made_by": "relaxation in the learned potential PET-OMat", "start_angstrom": {"symbols": ["Au", "Au", "Au", "Au", "Au", "Au", "Au", "Au", "Au", "Au", "Au", "Au", "Au", "Au", "Au", "Au", "Au", "Au", "Au", "Au", "Au", "Au", "Au", "Au", "Au", "Au", "Au", "Au", "Au", "Au", "Au", "Au", "Au", "Au", "Au", "Au", "Au", "Au", "Au", "Au", "Au", "Au", "Au", "Au", "Au", "Au", "Au", "Nb", "Au", "Au", "Au", "Au", "Au", "Au", "Au", "Au", "Au", "Au", "Au", "Au", "Au", "Au", "Au", "Au", "Au", "Au", "Au", "Au", "Au", "Au", "Au", "Au", "Au", "Au", "Au", "Au", "Au", "Au", "Au", "Au", "Au", "Au", "Au", "Au", "Au", "Au", "Au", "Au", "Au", "Au", "Au", "Au", "Au", "Au", "Au", "Au", "Au", "Au", "Au", "Au"], "cell": [[8.748961, -2.91632, 0.0], [2.91632, 8.748961, 0.0], [1.749792, -0.583264, 21.268301]], "positions": [[10.546824, 2.248008, 17.211471], [4.682453, 2.324715, 16.848612], [4.695318, 5.292406, 17.215638], [7.670895, 2.324912, 17.208667], [10.466999, -0.614723, 17.227584], [11.952755, 3.79679, 19.195859], [6.153909, 3.728431, 19.207674], [9.083431, 0.858511, 19.300188], [3.276262, 0.895372, 19.192287], [3.295675, 3.753379, 19.197973], [0.060602, -0.018547, 0.022224], [10.575896, -0.60379, 21.291713], [10.560632, 2.318513, 21.281428], [2.968388, 2.89225, 0.018785], [2.960878, 5.81728, -0.000433], [1.577286, 1.415373, 2.094521], [10.235397, 1.466016, 2.107757], [10.258522, 4.301833, 2.090653], [4.443369, 4.361973, 2.004695], [7.387944, 1.476111, 2.102685], [3.010249, 2.957356, 4.066534], [3.044987, 5.824275, 4.098048], [5.839646, 2.861718, 4.143797], [8.904286, -0.10143, 4.116574], [8.703361, 2.911895, 4.504139], [2.656628, 2.019718, 14.716596], [10.827027, 3.261172, 14.723935], [4.320928, 4.344358, 14.717414], [6.66215, 2.680073, 14.721715], [9.042231, 0.873772, 15.085617], [4.645857, 2.353964, 12.638199], [4.127088, 6.432194, 12.741377], [9.317676, -1.101437, 12.744922], [8.731131, 2.888807, 12.723279], [11.02469, 1.199858, 12.732093], [9.607599, -3.177901, 10.652077], [9.017248, 0.895769, 10.640928], [2.586897, 2.084769, 10.650284], [10.791464, 3.227285, 10.657038], [4.365633, 4.410523, 10.644544], [8.726431, 2.957142, 8.647746], [2.348852, 4.104745, 8.549777], [4.651499, 2.415112, 8.541269], [4.048934, 6.400744, 8.570883], [9.255052, -1.118407, 8.581155], [10.750586, 3.287081, 6.559407], [4.415166, 4.338285, 6.239252], [6.742254, 2.660318, 6.635285], [8.986173, 0.976616, 6.586897], [2.485509, 2.028076, 6.550785], [4.719305, -0.665294, 17.205664], [10.514641, 5.238761, 16.854767], [7.618769, -0.54631, 17.221145], [1.839287, -0.590501, 17.210024], [7.55262, 5.222761, 17.216305], [6.12934, 0.875145, 19.196627], [9.073118, -2.102925, 19.225605], [6.169908, 6.691768, 19.288952], [9.101887, 3.813541, 19.194232], [9.132602, 6.671313, 19.199976], [5.889957, 2.898012, 0.021416], [7.657592, 5.231797, 21.285054], [4.733954, -0.600976, 21.274558], [8.796677, 5.809427, 0.030979], [5.881505, -0.020785, 0.025249], [7.391295, 4.332637, 2.105012], [4.400695, -1.450707, 2.124378], [4.43997, 1.393969, 2.094668], [7.36277, -1.463442, 2.016704], [4.471014, 7.29355, 2.089113], [8.84075, 5.875318, 4.068249], [6.014441, -0.005074, 4.111016], [11.68408, 5.789814, 4.059389], [5.931701, 5.740598, 4.109646], [2.949294, -0.011572, 4.431942], [8.497378, 4.920782, 14.70958], [4.977914, 0.350659, 14.716449], [7.218568, -1.489077, 14.72524], [9.574454, -3.144377, 14.728474], [6.129569, 6.707575, 15.078808], [10.48991, 5.264861, 12.642933], [7.027748, 0.593534, 12.738058], [6.415338, 4.734386, 12.735316], [2.888679, -0.016127, 12.718656], [5.185127, -1.71357, 12.728588], [6.691184, 2.658752, 10.669295], [6.109945, 6.725484, 10.623992], [8.42618, 4.997918, 10.645124], [4.951458, 0.321551, 10.641257], [7.260924, -1.418502, 10.653269], [2.907617, 0.050794, 8.652273], [5.272652, -1.710006, 8.545482], [10.47255, 5.321346, 8.578017], [6.943077, 0.603441, 8.51787], [6.356871, 4.688337, 8.500589], [4.917163, 0.460535, 6.519434], [7.321484, -1.477659, 6.22539], [3.801435, 8.440668, 6.602396], [6.135879, 6.84132, 6.573081], [8.359373, 4.957082, 6.54656]]}, "relaxed_by_dft_angstrom": {"symbols": ["Au", "Au", "Au", "Au", "Au", "Au", "Au", "Au", "Au", "Au", "Au", "Au", "Au", "Au", "Au", "Au", "Au", "Au", "Au", "Au", "Au", "Au", "Au", "Au", "Au", "Au", "Au", "Au", "Au", "Au", "Au", "Au", "Au", "Au", "Au", "Au", "Au", "Au", "Au", "Au", "Au", "Au", "Au", "Au", "Au", "Au", "Au", "Nb", "Au", "Au", "Au", "Au", "Au", "Au", "Au", "Au", "Au", "Au", "Au", "Au", "Au", "Au", "Au", "Au", "Au", "Au", "Au", "Au", "Au", "Au", "Au", "Au", "Au", "Au", "Au", "Au", "Au", "Au", "Au", "Au", "Au", "Au", "Au", "Au", "Au", "Au", "Au", "Au", "Au", "Au", "Au", "Au", "Au", "Au", "Au", "Au", "Au", "Au", "Au", "Au"], "cell": [[8.748961, -2.91632, 0.0], [2.91632, 8.748961, 0.0], [1.749792, -0.583264, 21.268301]], "positions": [[10.550782, 2.253063, 17.216449], [4.684775, 2.330801, 16.843497], [4.70062, 5.286996, 17.215696], [7.672787, 2.327628, 17.203459], [10.467262, -0.614697, 17.22901], [11.959869, 3.794733, 19.198836], [6.158827, 3.724911, 19.209251], [9.082468, 0.857789, 19.298875], [3.278537, 0.899162, 19.195942], [3.301037, 3.752227, 19.197946], [0.062655, -0.016272, 0.020891], [10.570317, -0.603347, 21.292086], [10.565764, 2.314411, 21.278153], [2.966775, 2.891274, 0.021618], [2.964025, 5.816315, 0.005914], [1.568296, 1.419737, 2.098965], [10.226983, 1.466199, 2.106559], [10.255602, 4.305923, 2.092326], [4.440711, 4.361481, 2.000848], [7.373692, 1.482281, 2.097593], [2.979652, 2.970489, 4.07566], [3.039673, 5.822898, 4.095066], [5.821494, 2.892596, 4.127174], [8.866072, -0.102887, 4.107231], [8.718539, 2.906992, 4.476274], [2.658174, 2.021147, 14.719444], [10.825462, 3.259264, 14.72363], [4.317939, 4.349132, 14.714087], [6.664955, 2.680875, 14.714368], [9.048781, 0.874319, 15.089593], [4.644712, 2.353946, 12.638497], [4.125226, 6.434533, 12.740065], [9.315908, -1.098819, 12.74894], [8.727966, 2.891195, 12.72047], [11.021664, 1.20125, 12.729101], [9.607034, -3.175307, 10.65388], [9.019296, 0.894254, 10.640139], [2.589825, 2.081339, 10.649365], [10.783992, 3.230652, 10.646674], [4.3599, 4.413767, 10.650918], [8.71477, 2.950524, 8.64549], [2.355024, 4.101682, 8.555656], [4.670085, 2.414809, 8.544313], [4.052063, 6.400999, 8.572328], [9.258074, -1.116527, 8.573345], [10.7557, 3.29316, 6.566153], [4.41844, 4.354179, 6.240468], [6.745643, 2.62487, 6.589973], [9.006859, 0.985742, 6.576639], [2.508953, 2.02827, 6.565397], [4.719508, -0.65764, 17.212298], [10.516005, 5.244225, 16.847835], [7.618672, -0.543336, 17.219557], [1.840951, -0.592913, 17.215962], [7.554815, 5.22359, 17.218465], [6.132414, 0.876059, 19.196188], [9.07308, -2.103026, 19.223477], [6.171562, 6.685391, 19.290704], [9.108074, 3.810808, 19.194914], [9.134941, 6.66675, 19.195817], [5.891665, 2.896362, 0.021644], [7.660975, 5.228329, 21.285399], [4.728977, -0.603118, 21.271749], [8.80181, 5.807576, 0.031662], [5.874854, -0.022549, 0.021882], [7.396461, 4.335484, 2.105041], [4.398732, -1.444909, 2.118724], [4.424745, 1.399683, 2.094498], [7.353994, -1.464477, 2.017356], [4.466333, 7.302752, 2.088458], [8.827987, 5.893916, 4.073467], [5.99281, 0.01597, 4.114935], [11.67531, 5.785281, 4.068408], [5.919028, 5.765178, 4.096383], [2.959844, 0.003281, 4.441193], [8.498316, 4.922702, 14.710466], [4.985356, 0.353289, 14.720826], [7.221283, -1.484759, 14.721801], [9.578843, -3.146499, 14.73204], [6.136227, 6.715164, 15.086842], [10.494296, 5.262405, 12.647725], [7.0247, 0.595139, 12.732674], [6.411395, 4.735344, 12.737236], [2.883957, -0.011025, 12.726573], [5.178984, -1.715904, 12.734498], [6.68439, 2.655423, 10.663038], [6.108447, 6.719998, 10.626122], [8.42895, 4.991478, 10.652624], [4.944853, 0.309903, 10.649549], [7.263183, -1.421959, 10.659864], [2.907217, 0.045007, 8.657836], [5.27335, -1.735263, 8.562968], [10.483213, 5.329925, 8.572509], [6.949205, 0.587026, 8.525554], [6.354821, 4.673256, 8.492324], [4.923825, 0.432074, 6.546372], [7.321172, -1.477126, 6.227907], [3.821273, 8.433642, 6.593948], [6.156689, 6.828287, 6.575618], [8.369165, 4.92564, 6.541165]]}}], "run_times": ["r²SCAN equation of state in the DFT code (1 atoms): 14 s on 16 vCPUs (Intel Xeon).", "vibrations with the learned potential PET-OMat (108 atoms): 68 s on 16 vCPUs (Intel Xeon).", "search for sites, and vibrations, with the learned potential PET-OMat, 4 runs (96 to 108 atoms): 118 to 184 s each on 16 vCPUs (AMD EPYC, Intel Xeon).", "r²SCAN relaxation, 3 runs (96 to 108 atoms): 155 to 301 s each on 16 vCPUs (AMD EPYC, Intel Xeon).", "r²SCAN relaxation, 11 runs (96 to 108 atoms): 173 to 4,927 s each on 60 vCPUs (AMD EPYC, Intel Xeon).", "search for the boundary's structure with the learned potential PET-OMat, 3 runs (96 to 100 atoms): 54 to 71 s each on 16 vCPUs (AMD EPYC, Intel Xeon)."]}